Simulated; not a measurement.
{"material": "Ni₂Si on AlGaAs₂(001)", "family": "semiconductors under one contact", "design": {"semiconductor": "AlGaAs2", "face": "(001)", "contact": "Ni2Si"}, "name": "Ni₂Si on AlGaAs₂(001)", "semiconductor": "AlGaAs2", "semiconductor_face": "(001)", "contact": "Ni2Si", "contact_structure": "Co₂Si type", "contact_space_group": "Pnma", "spin": "none, so any magnetic order is left out", "terminating_element": null, "segregated_element": null, "method": "Periodic cells of alternating semiconductor and contact, each with two interfaces and its own orientation of the contact, which takes the strain. The learned potential PET-MAD chose each cell's endings and arrangement. Our DFT code then relaxed all but the semiconductor's middle in r²SCAN (PAW, 480 eV). A barrier joins r²SCAN's Fermi level to the bulk's HSE06 band edges through the electrostatic potential in that middle, with spin–orbit coupling in the valence edge. It and the interface energy are means of the cell's two interfaces. The interface energy is against the bulk semiconductor and the strained contact, whose strain energy is the learned potential's, at the chemical potentials given, which are in the middle of any range that is left free, and against the pure element for any added atoms. That with no reservoir has each cell at the potentials that favour it least, of those that the two crystals allow with the difference between the two mixed elements held as given. A relaxation has settled once its forces are under 0.12 eV/Å and the next step promises under 0.03 eV, or once they are under 0.35 eV/Å and two steps have gained under 0.03 eV.", "check_against_measurements": {"summary": "The calculated electron barriers were compared with 84 published values, for cleanly laid metals and a few silicides on 16 semiconductors, and their difference between two semiconductors under one contact was 0.42 eV off (root mean square), or 0.38 eV without two partly finished cases. Diamond, SiC, GaN and ZnO were then set aside, as their barriers had been 0.6 to 1.2 eV off in separate checks of changing the contact, and on the other eleven it was 0.30 eV off, against 0.58 eV for predicting none, with barriers that were 0.16 eV too low on average, and nearly 0.4 eV on ZnS, ZnTe and CdTe. The difference between two contacts on one III–V crystal was worse than predicting none, and so was that between two nitrides or other such compounds on Si or Ge. On Ge, counting a later comparison, six of the seven contacts that were calculated under 0.35 eV measure 0.49 to 0.60. The ordered alloys, InAs, GaSb, AlSb, AlP, BP, BAs, BeTe, CdSe, the polar faces of CdS, compound contacts on any of these but Si and Ge, hole barriers, interface energies and the effect of changing the face are unchecked.", "properties": {"electron barrier": {"bar": "missed, with an error in a change of 0.42 eV, against a bar of 0.40 and 1.50 for predicting no change, once two partly finished cases are counted", "least_change_taken_as_resolved": "0.45 eV"}}, "failed": {"a barrier's change between two contacts on one III–V crystal": "an error in a change of 0.22 eV, against a bar of 0.40 and 0.17 for predicting no change", "a barrier's change between two nitrides or other such compounds on Si or Ge": "an error in a change of 0.36 eV, against a bar of 0.40 and 0.26 for predicting no change"}}, "notes": ["arsenic's chemical potential is against its layers as r²SCAN relaxed them, which lie much further apart than in grey arsenic", "every interface is clean and at 0 K; the search lets the outer 3 to 4 Å of each crystal mix, which for a reactive metal can take up most or all of the contact, as that may be only 11 Å thick", "the search is short and can miss the lowest arrangement, and the barriers have no image lowering or band bending", "the k-mesh is shifted to leave out the zone's centre, so states at a band's very edge aren't sampled; a negative barrier means that the Fermi level lies in the band, and its size is rough", "VASP supplied the band edges' small steps from the k-mesh to the true extrema, and the spin–orbit shift", "the two mixed elements' chemical potentials differ as the energies of formation of AlAs and GaAs do, or as nearly as the contact allows", "AlGaAs₂ is an ordered crystal, which stands for the alloy with equal parts", "a parent compound's calculated gap is 0.2 to 0.4 eV too narrow, so this crystal's is probably narrower than the real alloy's"], "caution": "Some of these results are doubtful; see the notes after them.", "electron_barrier_eV": 1.0, "hole_barrier_eV": 0.73, "hse06_band_gap_eV": 1.74, "interface_energy_J_per_m2": 1.56, "interface_energy_with_no_reservoir_J_per_m2": 1.84, "values_are": "means over the cells", "cells_without_a_result": 0, "barrier_standard_error_eV": 0.07, "barrier_standard_error_is": "from the 0.14 eV by which such a contact's cells usually scatter", "chemical_potentials_against_the_elements_eV": {"Al": -0.79, "Ga": -0.45, "As": -0.45, "Ni": -0.4, "Si": -0.79}, "cells": [{"contact_face": "(011)", "contact_strains_percent": [0.5, -4.2], "area_angstrom2": 112.8, "formula": "Al33As60Ga28Ni108Si48", "electron_barrier_eV": 1.01, "hole_barrier_eV": 0.73, "interface_energy_J_per_m2": 1.65, "rough_electron_barriers_at_the_semiconductors_upper_and_lower_faces_from_the_field_in_its_middle_eV": [0.8, 1.23], "k_mesh": [4, 2, 1], "largest_force_eV_per_angstrom": 0.07, "relaxation_settled": true, "thickest_mixed_layer_angstrom": 0.8, "contact_atoms": 156, "contact_atoms_over_3.6_angstrom_from_the_semiconductors": 107, "structure_from_the_learned_potential": {"lattice_angstrom": [[4.015, 8.029, 0.0], [-12.044, 4.015, 0.0], [2.475, -4.104, 38.74]], "species": ["Ni", "Ni", "Ni", "Ni", "Ni", "Ni", "Si", "Si", "Si", "Si", "Si", "Si", "Ni", "Ni", "Si", "Ni", "Si", "Si", "Ni", "Si", "Si", "Ni", "Ni", "Si", "Ni", "Ni", "Ni", "Ni", "Ni", "Ni", "Ni", "Ni", "Ni", "Ni", "Ni", "Ni", "As", "As", "As", "Al", "Al", "Al", "Al", "As", "Al", "Al", "Al", "As", "As", "As", "As", "As", "As", "As", "Ga", "Ga", "Ga", "Ga", "Ga", "Ga", "Ga", "As", "As", "As", "As", "As", "As", "As", "Al", "Al", "Al", "Al", "Al", "Al", "Al", "As", "As", "As", "As", "As", "As", "As", "Ga", "Ga", "Ga", "Ga", "Ga", "Ga", "Ga", "As", "As", "As", "As", "As", "As", "As", "Al", "Al", "Al", "Al", "Al", "Al", "Al", "As", "As", "As", "As", "As", "As", "As", "Ga", "Ga", "Ga", "Ga", "Ga", "Ga", "Ga", "As", "As", "As", "As", "As", "As", "As", "Al", "Al", "Al", "Al", "Al", "Al", "Al", "As", "As", "As", "As", "As", "As", "As", "Ga", "Ga", "Ga", "Ga", "Ga", "Ga", "Ga", "As", "As", "As", "As", "As", "As", "As", "Al", "Al", "Al", "Al", "Ni", "Ni", "Ni", "Ni", "Al", "Ni", "Ni", "Ni", "Ni", "Ni", "Ni", "Ni", "Ni", "Ni", "Si", "Si", "Ni", "Si", "Ni", "Ni", "Si", "Ni", "Ni", "Si", "Si", "Si", "Si", "Si", "Si", "Si", "Si", "Ni", "Ni", "Ni", "Ni", "Ni", "Ni", "Ni", "Ni", "Ni", "Ni", "Ni", "Ni", "Ni", "Ni", "Ni", "Ni", "Ni", "Ni", "Ni", "Ni", "Ni", "Ni", "Ni", "Ni", "Si", "Si", "Si", "Si", "Si", "Si", "Si", "Si", "Si", "Si", "Si", "Si", "Ni", "Ni", "Ni", "Ni", "Ni", "Ni", "Ni", "Ni", "Ni", "Ni", "Ni", "Ni", "Ni", "Ni", "Ni", "Ni", "Ni", "Ni", "Ni", "Ni", "Ni", "Ni", "Ni", "Ni", "Si", "Si", "Si", "Si", "Si", "Si", "Si", "Si", "Si", "Si", "Si", "Si", "Ni", "Ni", "Ni", "Ni", "Ni", "Ni", "Ni", "Ni", "Ni", "Ni", "Ni", "Ni", "Ni", "Ni", "Ni", "Ni", "Ni", "Ni"], "cartesian_positions_angstrom": [[-11.726, 4.838, -14.297], [-2.366, 4.732, -14.172], [-5.001, 8.789, -14.154], [0.734, 7.381, -14.172], [-8.631, 7.346, -14.136], [-5.943, 3.406, -14.106], [1.894, 5.118, -14.134], [-6.601, 10.811, -14.117], [-3.982, 6.715, -14.039], [-0.762, 9.125, -14.021], [-7.422, 5.178, -14.026], [-1.32, 2.666, -14.03], [0.1, 4.151, -13.179], [-2.64, 8.202, -13.082], [-0.979, 6.129, -13.072], [-9.122, 4.115, -13.078], [-3.638, 10.23, -12.981], [-10.326, 6.08, -13.003], [-8.258, 9.649, -13.023], [2.628, 7.955, -12.965], [-6.815, 7.873, -12.753], [-5.585, 5.683, -12.775], [-2.939, 1.707, -12.706], [-4.104, 3.874, -12.623], [-5.852, 9.937, -12.126], [-5.462, 2.084, -12.072], [1.277, 6.095, -12.114], [-3.095, 5.966, -12.071], [-0.444, 1.935, -12.05], [-8.05, 6.095, -11.954], [-11.348, 3.827, -12.055], [-0.424, 7.905, -11.871], [-9.674, 7.901, -11.878], [-1.946, 3.86, -11.702], [-4.801, 7.8, -11.661], [-6.909, 3.959, -11.638], [0.297, 4.202, -10.892], [-9.155, 3.794, -10.808], [-2.542, 8.04, -10.787], [-8.687, 10.185, -10.783], [-5.957, 5.993, -10.322], [-2.216, 1.965, -10.165], [-10.03, 6.152, -10.127], [1.12, 7.382, -10.199], [-2.18, 5.57, -9.872], [-6.086, 2.466, -9.817], [-5.623, 9.371, -9.84], [-7.98, 6.087, -8.666], [-0.055, 1.931, -8.708], [-7.742, 9.914, -8.576], [-4.177, 5.929, -8.496], [-4.035, 2.127, -8.483], [-0.187, 6.122, -8.468], [-3.894, 10.018, -8.284], [-7.983, 12.018, -7.215], [0.054, 3.944, -7.186], [-8.023, 7.969, -7.123], [-8.063, 4.116, -7.1], [-0.064, 8.13, -7.054], [-3.992, 7.932, -7.031], [-4.043, 4.035, -6.991], [-10.061, 4.034, -5.678], [2.019, 4.006, -5.696], [-6.067, 4.024, -5.629], [-6.031, 8.021, -5.657], [2.03, 8.02, -5.732], [-1.959, 4.023, -5.687], [-2.015, 8.019, -5.605], [-6.022, 10.037, -4.256], [-10.037, 6.022, -4.256], [-6.022, 2.007, -4.256], [-6.022, 6.022, -4.256], [2.007, 6.022, -4.256], [-2.007, 2.007, -4.256], [-2.007, 6.022, -4.256], [-4.015, 10.037, -2.844], [-8.029, 6.022, -2.844], [-4.015, 2.007, -2.844], [-4.015, 6.022, -2.844], [-8.029, 10.037, -2.844], [0.0, 2.007, -2.844], [0.0, 6.022, -2.844], [-8.029, 4.015, -1.422], [-8.029, 8.029, -1.422], [-4.015, 4.015, -1.422], [-4.015, 8.029, -1.422], [0.0, 0.0, -1.422], [0.0, 4.015, -1.422], [0.0, 8.029, -1.422], [-10.037, 4.015, 0.0], [2.007, 4.015, 0.0], [-6.022, 4.015, 0.0], [-6.022, 8.029, 0.0], [2.007, 8.029, 0.0], [-2.007, 4.015, 0.0], [-2.007, 8.029, 0.0], [-6.022, 10.037, 1.411], [-10.037, 6.022, 1.411], [-6.022, 2.007, 1.411], [-6.022, 6.022, 1.411], [2.007, 6.022, 1.411], [-2.007, 2.007, 1.411], [-2.007, 6.022, 1.411], [-4.015, 10.037, 2.822], [-8.029, 6.022, 2.822], [-4.015, 2.007, 2.822], [-4.015, 6.022, 2.822], [-8.029, 10.037, 2.822], [0.0, 2.007, 2.822], [0.0, 6.022, 2.822], [-8.029, 4.015, 4.245], [-8.029, 8.029, 4.245], [-4.015, 4.015, 4.245], [-4.015, 8.029, 4.245], [0.0, 0.0, 4.245], [0.0, 4.015, 4.245], [0.0, 8.029, 4.245], [-10.032, 4.044, 5.678], [1.999, 4.017, 5.676], [-6.03, 3.992, 5.676], [-6.023, 8.032, 5.67], [2.018, 8.026, 5.683], [-2.003, 3.988, 5.686], [-2.004, 8.018, 5.674], [-6.012, 10.059, 7.05], [-2.007, 6.007, 7.066], [-6.049, 6.008, 7.053], [2.012, 6.016, 7.083], [-2.015, 10.013, 7.093], [-1.969, 1.986, 7.114], [-10.056, 6.048, 7.109], [-4.04, 5.975, 8.452], [-0.005, 6.017, 8.487], [-3.997, 1.948, 8.508], [-8.005, 10.072, 8.477], [-4.037, 9.997, 8.497], [-8.034, 6.121, 8.509], [0.015, 1.97, 8.613], [-8.089, 4.064, 9.796], [-3.972, 3.971, 9.864], [-4.114, 7.941, 9.911], [0.039, 4.035, 9.936], [-0.024, 8.003, 9.959], [-7.89, 8.142, 9.964], [-8.036, 11.969, 10.034], [-6.059, 4.004, 11.213], [-2.132, 7.914, 11.358], [-9.974, 3.766, 11.37], [2.142, 4.295, 11.385], [-1.999, 3.993, 11.489], [1.938, 7.987, 11.522], [-6.014, 8.028, 11.717], [-0.155, 5.724, 12.324], [-3.045, 10.009, 12.403], [-9.733, 6.04, 12.446], [-4.787, 5.842, 12.45], [-2.148, 1.968, 12.637], [-5.359, 10.022, 12.908], [-2.372, 6.155, 12.927], [2.02, 6.135, 12.966], [-4.442, 2.449, 13.428], [-7.13, 6.435, 13.406], [-6.148, 4.127, 13.607], [0.194, 2.053, 13.72], [0.499, 8.197, 13.632], [-10.595, 3.952, 13.666], [-8.941, 8.102, 13.658], [-3.926, 7.96, 13.724], [-1.352, 3.961, 13.798], [2.942, 8.081, 14.253], [-7.9, 10.162, 14.321], [-8.343, 3.693, 14.395], [-3.773, 4.693, 14.489], [-1.677, 7.816, 14.544], [-6.38, 8.512, 14.526], [-0.109, 6.015, 14.624], [0.95, 3.975, 14.551], [-2.618, 9.925, 14.691], [-9.343, 5.808, 14.693], [-2.336, 2.001, 14.837], [-5.338, 6.296, 14.847], [-11.288, 4.978, 15.639], [-8.053, 7.391, 15.602], [-4.516, 9.048, 15.673], [1.211, 7.493, 15.712], [-5.394, 3.486, 15.7], [-1.858, 5.076, 15.708], [-7.129, 5.252, 15.724], [2.297, 5.478, 15.622], [-0.36, 9.365, 15.762], [-6.061, 10.784, 15.747], [-3.348, 6.837, 15.87], [-0.634, 2.889, 15.95], [-7.628, 3.046, 16.669], [-10.249, 7.116, 16.618], [-0.927, 7.099, 16.733], [-5.851, 7.417, 16.777], [3.511, 7.399, 16.687], [-3.143, 3.4, 16.651], [-2.558, 8.891, 17.008], [-9.306, 4.838, 16.982], [0.169, 4.934, 17.0], [-4.851, 5.212, 17.04], [-7.549, 9.193, 16.931], [-2.171, 1.201, 17.072], [-5.319, 2.862, 17.898], [-8.037, 6.854, 17.845], [1.366, 6.9, 17.923], [-5.084, 9.519, 17.888], [0.287, 1.496, 17.861], [-2.397, 5.494, 17.922], [-3.907, 7.279, 18.068], [-6.614, 11.268, 17.993], [-1.25, 3.29, 18.086], [-0.273, 8.844, 18.052], [-6.982, 4.805, 18.004], [2.412, 4.842, 17.936], [-3.102, 9.968, 18.984], [-9.804, 5.94, 18.969], [-0.419, 5.95, 19.012], [-6.765, 8.38, 18.951], [2.671, 8.379, 19.019], [-4.061, 4.368, 19.019], [-1.936, 7.707, 19.164], [-8.653, 3.682, 19.126], [0.747, 3.708, 19.132], [-5.709, 6.335, 19.14], [-8.377, 10.331, 19.114], [-3.022, 2.336, 19.181], [-6.181, 3.99, 20.024], [-8.869, 8.0, 19.986], [0.53, 8.012, 20.062], [-4.419, 8.35, 20.063], [-11.118, 4.324, 20.042], [-1.742, 4.338, 20.097], [-1.175, 9.797, 20.312], [-7.888, 5.769, 20.264], [1.508, 5.782, 20.318], [-3.433, 6.121, 20.34], [-6.136, 10.127, 20.293], [-0.753, 2.112, 20.346], [-3.928, 3.771, 21.237], [-6.617, 7.775, 21.164], [2.777, 7.776, 21.23], [-3.613, 10.4, 21.224], [-10.334, 6.4, 21.208], [-0.944, 6.396, 21.254], [-2.461, 8.169, 21.379], [-9.178, 4.12, 21.35], [0.203, 4.154, 21.378], [-2.858, 1.738, 21.385], [-5.538, 5.748, 21.35], [-8.238, 9.744, 21.341], [-5.685, 2.82, 22.361], [-8.372, 6.846, 22.304], [1.013, 6.848, 22.373], [-5.345, 9.302, 22.262], [0.039, 1.247, 22.338], [-2.653, 5.272, 22.35], [-0.492, 8.627, 22.489], [-7.194, 4.604, 22.414], [2.161, 4.595, 22.483], [-4.266, 7.273, 22.439], [-6.956, 11.242, 22.477], [-1.586, 3.249, 22.495], [-4.776, 4.907, 23.355], [-7.469, 8.91, 23.314], [-2.09, 0.886, 23.355], [-2.943, 9.205, 23.431], [-9.678, 5.213, 23.343], [-0.265, 5.22, 23.423], [-3.749, 2.712, 23.683], [-6.443, 6.725, 23.589], [2.919, 6.692, 23.697], [-1.925, 6.981, 23.614], [-4.601, 11.008, 23.581], [0.705, 2.965, 23.653]]}, "structure_relaxed_in_r2scan": {"lattice_angstrom": [[4.015, 8.029, 0.0], [-12.044, 4.015, 0.0], [2.432, -4.109, 38.757]], "species": ["Ni", "Ni", "Ni", "Ni", "Ni", "Ni", "Si", "Si", "Si", "Si", "Si", "Si", "Ni", "Ni", "Si", "Ni", "Si", "Si", "Ni", "Si", "Si", "Ni", "Ni", "Si", "Ni", "Ni", "Ni", "Ni", "Ni", "Ni", "Ni", "Ni", "Ni", "Ni", "Ni", "Ni", "As", "As", "As", "Al", "Al", "Al", "Al", "As", "Al", "Al", "Al", "As", "As", "As", "As", "As", "As", "As", "Ga", "Ga", "Ga", "Ga", "Ga", "Ga", "Ga", "As", "As", "As", "As", "As", "As", "As", "Al", "Al", "Al", "Al", "Al", "Al", "Al", "As", "As", "As", "As", "As", "As", "As", "Ga", "Ga", "Ga", "Ga", "Ga", "Ga", "Ga", "As", "As", "As", "As", "As", "As", "As", "Al", "Al", "Al", "Al", "Al", "Al", "Al", "As", "As", "As", "As", "As", "As", "As", "Ga", "Ga", "Ga", "Ga", "Ga", "Ga", "Ga", "As", "As", "As", "As", "As", "As", "As", "Al", "Al", "Al", "Al", "Al", "Al", "Al", "As", "As", "As", "As", "As", "As", "As", "Ga", "Ga", "Ga", "Ga", "Ga", "Ga", "Ga", "As", "As", "As", "As", "As", "As", "As", "Al", "Al", "Al", "Al", "Ni", "Ni", "Ni", "Ni", "Al", "Ni", "Ni", "Ni", "Ni", "Ni", "Ni", "Ni", "Ni", "Ni", "Si", "Si", "Ni", "Si", "Ni", "Ni", "Si", "Ni", "Ni", "Si", "Si", "Si", "Si", "Si", "Si", "Si", "Si", "Ni", "Ni", "Ni", "Ni", "Ni", "Ni", "Ni", "Ni", "Ni", "Ni", "Ni", "Ni", "Ni", "Ni", "Ni", "Ni", "Ni", "Ni", "Ni", "Ni", "Ni", "Ni", "Ni", "Ni", "Si", "Si", "Si", "Si", "Si", "Si", "Si", "Si", "Si", "Si", "Si", "Si", "Ni", "Ni", "Ni", "Ni", "Ni", "Ni", "Ni", "Ni", "Ni", "Ni", "Ni", "Ni", "Ni", "Ni", "Ni", "Ni", "Ni", "Ni", "Ni", "Ni", "Ni", "Ni", "Ni", "Ni", "Si", "Si", "Si", "Si", "Si", "Si", "Si", "Si", "Si", "Si", "Si", "Si", "Ni", "Ni", "Ni", "Ni", "Ni", "Ni", "Ni", "Ni", "Ni", "Ni", "Ni", "Ni", "Ni", "Ni", "Ni", "Ni", "Ni", "Ni"], "cartesian_positions_angstrom": [[-11.695, 4.831, -14.301], [-2.342, 4.731, -14.21], [-4.974, 8.79, -14.196], [0.787, 7.395, -14.186], [-8.62, 7.342, -14.178], [-5.903, 3.42, -14.143], [1.899, 5.065, -14.103], [-6.629, 10.798, -14.099], [-4.008, 6.712, -14.027], [-0.752, 9.067, -13.983], [-7.396, 5.136, -14.013], [-1.383, 2.65, -13.997], [0.081, 4.113, -13.178], [-2.657, 8.204, -13.1], [-0.932, 6.105, -13.136], [-9.131, 4.113, -13.115], [-3.608, 10.239, -13.032], [-10.303, 6.07, -12.996], [-8.252, 9.61, -12.995], [2.657, 7.949, -12.975], [-6.768, 7.88, -12.855], [-5.557, 5.644, -12.752], [-2.944, 1.631, -12.634], [-4.047, 3.861, -12.694], [-5.788, 9.938, -12.148], [-5.47, 2.116, -12.096], [1.26, 6.083, -12.136], [-3.028, 5.962, -12.1], [-0.426, 1.922, -12.074], [-8.04, 6.121, -12.022], [-11.344, 3.794, -12.056], [-0.502, 7.85, -11.875], [-9.694, 7.896, -11.87], [-1.952, 3.826, -11.697], [-4.825, 7.776, -11.658], [-6.953, 3.964, -11.646], [0.303, 4.213, -10.874], [-9.177, 3.828, -10.817], [-2.574, 8.068, -10.792], [-8.737, 10.207, -10.776], [-6.0, 6.009, -10.303], [-2.18, 1.952, -10.139], [-10.023, 6.147, -10.098], [1.087, 7.409, -10.221], [-2.179, 5.562, -9.883], [-6.084, 2.465, -9.824], [-5.614, 9.359, -9.857], [-7.984, 6.08, -8.624], [-0.05, 1.958, -8.671], [-7.736, 9.92, -8.584], [-4.176, 5.94, -8.498], [-4.033, 2.121, -8.477], [-0.209, 6.135, -8.455], [-3.895, 10.032, -8.279], [-7.981, 12.012, -7.204], [0.043, 3.965, -7.165], [-8.02, 7.982, -7.114], [-8.068, 4.113, -7.08], [-0.069, 8.135, -7.042], [-3.991, 7.946, -7.033], [-4.045, 4.036, -6.995], [-10.068, 4.032, -5.668], [2.018, 4.011, -5.69], [-6.065, 4.023, -5.628], [-6.029, 8.023, -5.656], [2.031, 8.021, -5.728], [-1.97, 4.029, -5.678], [-2.02, 8.022, -5.599], [-6.022, 10.037, -4.256], [-10.037, 6.022, -4.256], [-6.022, 2.007, -4.256], [-6.022, 6.022, -4.256], [2.007, 6.022, -4.256], [-2.007, 2.007, -4.256], [-2.007, 6.022, -4.256], [-4.015, 10.037, -2.844], [-8.029, 6.022, -2.844], [-4.015, 2.007, -2.844], [-4.015, 6.022, -2.844], [-8.029, 10.037, -2.844], [0.0, 2.007, -2.844], [0.0, 6.022, -2.844], [-8.029, 4.015, -1.422], [-8.029, 8.029, -1.422], [-4.015, 4.015, -1.422], [-4.015, 8.029, -1.422], [0.0, 0.0, -1.422], [0.0, 4.015, -1.422], [0.0, 8.029, -1.422], [-10.037, 4.015, 0.0], [2.007, 4.015, 0.0], [-6.022, 4.015, 0.0], [-6.022, 8.029, 0.0], [2.007, 8.029, 0.0], [-2.007, 4.015, 0.0], [-2.007, 8.029, 0.0], [-6.022, 10.037, 1.411], [-10.037, 6.022, 1.411], [-6.022, 2.007, 1.411], [-6.022, 6.022, 1.411], [2.007, 6.022, 1.411], [-2.007, 2.007, 1.411], [-2.007, 6.022, 1.411], [-4.015, 10.037, 2.822], [-8.029, 6.022, 2.822], [-4.015, 2.007, 2.822], [-4.015, 6.022, 2.822], [-8.029, 10.037, 2.822], [0.0, 2.007, 2.822], [0.0, 6.022, 2.822], [-8.029, 4.015, 4.245], [-8.029, 8.029, 4.245], [-4.015, 4.015, 4.245], [-4.015, 8.029, 4.245], [0.0, 0.0, 4.245], [0.0, 4.015, 4.245], [0.0, 8.029, 4.245], [-10.03, 4.043, 5.673], [2.001, 4.012, 5.665], [-6.029, 3.99, 5.672], [-6.021, 8.028, 5.662], [2.019, 8.023, 5.673], [-2.002, 3.995, 5.678], [-2.002, 8.019, 5.667], [-6.006, 10.053, 7.052], [-1.994, 6.011, 7.073], [-6.042, 6.007, 7.058], [2.019, 6.009, 7.078], [-2.007, 10.01, 7.096], [-1.961, 1.987, 7.103], [-10.047, 6.047, 7.111], [-4.029, 5.976, 8.453], [0.014, 6.017, 8.492], [-3.981, 1.949, 8.494], [-7.999, 10.06, 8.47], [-4.029, 9.995, 8.496], [-8.023, 6.119, 8.509], [0.018, 1.962, 8.595], [-8.068, 4.058, 9.802], [-3.946, 3.965, 9.862], [-4.095, 7.94, 9.923], [0.04, 4.015, 9.934], [0.012, 8.015, 9.968], [-7.894, 8.136, 9.979], [-8.022, 11.959, 10.031], [-6.028, 3.992, 11.197], [-2.089, 7.931, 11.342], [-9.954, 3.769, 11.354], [2.132, 4.263, 11.394], [-1.992, 3.989, 11.471], [1.975, 7.994, 11.525], [-5.999, 8.019, 11.727], [-0.18, 5.727, 12.29], [-3.011, 10.014, 12.399], [-9.746, 6.022, 12.444], [-4.8, 5.848, 12.441], [-2.124, 1.976, 12.622], [-5.331, 10.026, 12.865], [-2.376, 6.179, 12.925], [1.989, 6.126, 12.941], [-4.389, 2.508, 13.419], [-7.159, 6.471, 13.409], [-6.155, 4.142, 13.624], [0.205, 2.078, 13.714], [0.474, 8.225, 13.639], [-10.592, 3.927, 13.667], [-8.978, 8.139, 13.708], [-3.98, 7.966, 13.74], [-1.375, 3.975, 13.793], [2.934, 8.088, 14.108], [-7.944, 10.183, 14.414], [-8.354, 3.689, 14.417], [-3.794, 4.73, 14.481], [-1.708, 7.82, 14.551], [-6.39, 8.543, 14.483], [-0.085, 6.039, 14.596], [0.919, 3.994, 14.568], [-2.602, 9.906, 14.694], [-9.328, 5.799, 14.698], [-2.299, 1.962, 14.837], [-5.366, 6.303, 14.832], [-11.285, 5.012, 15.597], [-8.021, 7.391, 15.588], [-4.532, 9.122, 15.635], [1.272, 7.509, 15.667], [-5.365, 3.469, 15.674], [-1.869, 5.146, 15.661], [-7.136, 5.27, 15.748], [2.252, 5.47, 15.698], [-0.348, 9.371, 15.757], [-6.083, 10.799, 15.774], [-3.384, 6.852, 15.877], [-0.641, 2.893, 15.95], [-7.585, 3.066, 16.648], [-10.22, 7.134, 16.614], [-0.887, 7.124, 16.692], [-5.811, 7.463, 16.735], [3.542, 7.426, 16.603], [-3.104, 3.432, 16.603], [-2.603, 8.872, 17.036], [-9.342, 4.818, 17.022], [0.107, 4.919, 17.035], [-4.901, 5.201, 17.045], [-7.608, 9.186, 16.966], [-2.204, 1.199, 17.1], [-5.296, 2.857, 17.866], [-8.002, 6.843, 17.821], [1.396, 6.906, 17.884], [-5.065, 9.537, 17.856], [0.316, 1.501, 17.824], [-2.367, 5.508, 17.884], [-3.918, 7.216, 18.086], [-6.637, 11.21, 18.013], [-1.254, 3.23, 18.096], [-0.326, 8.856, 18.061], [-7.035, 4.809, 18.029], [2.344, 4.85, 17.983], [-3.1, 10.032, 18.965], [-9.801, 6.019, 18.945], [-0.408, 6.024, 18.99], [-6.707, 8.368, 18.93], [2.74, 8.368, 18.987], [-4.009, 4.358, 18.984], [-1.964, 7.7, 19.179], [-8.682, 3.667, 19.153], [0.71, 3.698, 19.164], [-5.735, 6.328, 19.141], [-8.4, 10.324, 19.143], [-3.046, 2.337, 19.18], [-6.14, 3.999, 19.993], [-8.82, 8.008, 19.954], [0.582, 8.025, 20.011], [-4.384, 8.383, 20.026], [-11.07, 4.361, 20.002], [-1.705, 4.372, 20.055], [-1.214, 9.761, 20.351], [-7.935, 5.731, 20.319], [1.465, 5.744, 20.368], [-3.49, 6.105, 20.36], [-6.197, 10.107, 20.34], [-0.815, 2.097, 20.381], [-3.928, 3.782, 21.226], [-6.6, 7.769, 21.156], [2.794, 7.776, 21.209], [-3.597, 10.408, 21.218], [-10.316, 6.417, 21.196], [-0.92, 6.411, 21.238], [-2.48, 8.107, 21.405], [-9.193, 4.056, 21.39], [0.184, 4.092, 21.416], [-2.933, 1.756, 21.4], [-5.606, 5.749, 21.37], [-8.308, 9.752, 21.379], [-5.684, 2.856, 22.349], [-8.377, 6.908, 22.295], [1.02, 6.899, 22.357], [-5.292, 9.269, 22.257], [0.094, 1.225, 22.305], [-2.606, 5.256, 22.316], [-0.517, 8.612, 22.519], [-7.216, 4.585, 22.462], [2.13, 4.586, 22.536], [-4.298, 7.245, 22.463], [-6.983, 11.234, 22.517], [-1.623, 3.243, 22.516], [-4.759, 4.905, 23.343], [-7.431, 8.913, 23.286], [-2.055, 0.885, 23.313], [-2.944, 9.22, 23.406], [-9.649, 5.245, 23.335], [-0.241, 5.253, 23.404], [-3.792, 2.676, 23.728], [-6.492, 6.688, 23.64], [2.865, 6.648, 23.784], [-1.974, 6.96, 23.611], [-4.653, 10.987, 23.596], [0.638, 2.944, 23.659]]}}, {"contact_face": "(010)", "contact_strains_percent": [-0.5, -6.3], "area_angstrom2": 96.7, "formula": "Al25As49Ga25Ni96Si48", "electron_barrier_eV": 0.97, "hole_barrier_eV": 0.77, "interface_energy_J_per_m2": 1.4, "rough_electron_barriers_at_the_semiconductors_upper_and_lower_faces_from_the_field_in_its_middle_eV": [1.03, 0.9], "k_mesh": [4, 2, 1], "largest_force_eV_per_angstrom": 0.043, "relaxation_settled": true, "thickest_mixed_layer_angstrom": 0.0, "contact_atoms": 144, "contact_atoms_over_3.6_angstrom_from_the_semiconductors": 109, "structure_from_the_learned_potential": {"lattice_angstrom": [[8.029, 0.0, 0.0], [0.0, 12.044, 0.0], [2.555, -2.538, 39.358]], "species": ["Ni", "Ni", "Ni", "Ni", "Ni", "Ni", "Ni", "Ni", "Ni", "Si", "Si", "Si", "Ni", "Si", "Si", "Ni", "Si", "Ni", "Ni", "Ni", "Ni", "Si", "Si", "Si", "Si", "Ni", "Ni", "Si", "Si", "Ni", "Ni", "Ni", "Ni", "Ni", "Ni", "Ni", "Ga", "As", "As", "As", "As", "As", "As", "Al", "Al", "Al", "Al", "Al", "Al", "As", "As", "As", "As", "As", "As", "Ga", "Ga", "Ga", "Ga", "Ga", "Ga", "As", "As", "As", "As", "As", "As", "Al", "Al", "Al", "Al", "Al", "Al", "As", "As", "As", "As", "As", "As", "Ga", "Ga", "Ga", "Ga", "Ga", "Ga", "As", "As", "As", "As", "As", "As", "Al", "Al", "Al", "Al", "Al", "Al", "As", "As", "As", "As", "As", "As", "Ga", "Ga", "Ga", "Ga", "Ga", "Ga", "As", "As", "As", "As", "As", "As", "Al", "Al", "Al", "Al", "Al", "Al", "As", "As", "As", "As", "As", "As", "Ga", "Ga", "Ga", "Ga", "Ga", "Ga", "Al", "As", "Ni", "Ni", "Ni", "Ni", "Ni", "Ni", "Ni", "Si", "Ni", "Si", "Si", "Si", "Si", "Si", "Ni", "Ni", "Ni", "Ni", "Ni", "Si", "Ni", "Si", "Si", "Ni", "Si", "Si", "Si", "Ni", "Ni", "Ni", "Ni", "Ni", "Ni", "Ni", "Ni", "Ni", "Si", "Si", "Si", "Ni", "Ni", "Ni", "Ni", "Ni", "Ni", "Si", "Si", "Si", "Ni", "Ni", "Ni", "Ni", "Ni", "Ni", "Si", "Si", "Si", "Si", "Si", "Si", "Ni", "Ni", "Ni", "Ni", "Ni", "Ni", "Ni", "Ni", "Ni", "Ni", "Ni", "Ni", "Si", "Si", "Si", "Ni", "Ni", "Ni", "Ni", "Ni", "Ni", "Si", "Si", "Si", "Ni", "Ni", "Ni", "Ni", "Ni", "Ni", "Si", "Si", "Si", "Si", "Si", "Si", "Ni", "Ni", "Ni", "Ni", "Ni", "Ni", "Ni", "Ni", "Ni", "Ni", "Ni", "Ni"], "cartesian_positions_angstrom": [[5.562, 5.538, -15.731], [0.193, 1.49, -15.736], [7.818, 10.398, -15.765], [2.46, 6.421, -15.737], [2.842, 9.564, -15.714], [5.145, 2.372, -15.721], [3.877, 0.031, -15.476], [6.589, 8.07, -15.432], [1.182, 4.041, -15.415], [6.326, 0.227, -15.453], [1.608, 11.711, -15.372], [3.662, 4.252, -15.418], [2.628, 2.097, -15.374], [4.3, 7.728, -15.341], [7.0, 3.66, -15.312], [5.31, 10.127, -15.374], [0.939, 8.281, -15.364], [7.986, 6.11, -15.212], [6.651, 1.868, -13.816], [3.947, 5.954, -13.805], [1.262, 10.046, -13.796], [6.211, 6.342, -13.728], [1.634, 5.818, -13.713], [0.923, 2.098, -13.7], [6.973, 9.96, -13.714], [5.414, 3.999, -13.653], [2.603, 7.999, -13.637], [4.285, 1.828, -13.672], [3.615, 10.195, -13.649], [2.627, 3.559, -13.366], [2.648, 0.286, -13.351], [5.292, 11.697, -13.367], [5.279, 8.49, -13.305], [0.046, 4.261, -13.079], [7.932, 7.744, -13.079], [8.037, 12.045, -12.997], [4.008, 4.704, -11.787], [1.663, 8.025, -11.5], [6.375, 4.023, -11.352], [6.362, 0.035, -11.374], [1.645, 12.014, -11.334], [6.349, 8.056, -11.291], [1.645, 3.972, -11.21], [1.916, 9.988, -9.998], [1.913, 6.094, -9.95], [6.095, 2.013, -9.951], [6.124, 6.045, -9.918], [6.181, 10.085, -9.932], [1.864, 1.931, -9.87], [4.032, 10.033, -8.68], [3.998, 1.996, -8.635], [4.011, 6.045, -8.62], [0.048, 10.04, -8.416], [0.013, 6.038, -8.415], [7.978, 1.997, -8.39], [4.017, 12.027, -7.175], [4.003, 4.017, -7.171], [4.028, 8.058, -7.161], [-0.007, 4.023, -7.02], [0.003, 12.033, -7.003], [0.01, 8.042, -7.014], [5.988, -0.009, -5.669], [5.983, 4.019, -5.674], [6.001, 8.033, -5.669], [2.047, -0.0, -5.669], [2.033, 4.014, -5.673], [2.049, 8.032, -5.669], [6.022, 10.037, -4.256], [6.022, 2.007, -4.256], [6.022, 6.022, -4.256], [2.007, 10.037, -4.256], [2.007, 2.007, -4.256], [2.007, 6.022, -4.256], [0.0, 10.037, -2.844], [0.0, 2.007, -2.844], [0.0, 6.022, -2.844], [4.015, 10.037, -2.844], [4.015, 2.007, -2.844], [4.015, 6.022, -2.844], [0.0, 0.0, -1.422], [8.029, 4.015, -1.422], [8.029, 8.029, -1.422], [4.015, 12.044, -1.422], [4.015, 4.015, -1.422], [4.015, 8.029, -1.422], [6.022, 0.0, 0.0], [6.022, 4.015, 0.0], [6.022, 8.029, 0.0], [2.007, 0.0, 0.0], [2.007, 4.015, 0.0], [2.007, 8.029, 0.0], [6.022, 10.037, 1.411], [6.022, 2.007, 1.411], [6.022, 6.022, 1.411], [2.007, 10.037, 1.411], [2.007, 2.007, 1.411], [2.007, 6.022, 1.411], [0.0, 10.037, 2.822], [0.0, 2.007, 2.822], [0.0, 6.022, 2.822], [4.015, 10.037, 2.822], [4.015, 2.007, 2.822], [4.015, 6.022, 2.822], [0.0, 0.0, 4.245], [8.029, 4.015, 4.245], [8.029, 8.029, 4.245], [4.015, 12.044, 4.245], [4.015, 4.015, 4.245], [4.015, 8.029, 4.245], [6.029, 0.049, 5.709], [6.031, 4.028, 5.721], [6.018, 8.02, 5.713], [1.999, -0.036, 5.67], [2.01, 4.004, 5.616], [2.004, 7.972, 5.628], [2.04, 2.017, 7.001], [1.978, 9.95, 7.019], [2.008, 5.978, 7.033], [6.003, 10.066, 7.076], [6.006, 6.024, 7.18], [6.06, 2.041, 7.19], [0.144, 2.091, 8.499], [3.933, 10.075, 8.483], [3.957, 2.074, 8.511], [3.925, 5.955, 8.532], [0.078, 6.018, 8.534], [8.042, 9.967, 8.559], [0.582, 0.069, 9.854], [3.542, 8.005, 9.852], [3.529, 0.124, 9.954], [0.542, 4.074, 9.992], [3.537, 3.968, 10.058], [0.624, 7.857, 10.094], [6.137, 9.108, 10.32], [6.016, 11.659, 10.438], [2.044, 11.865, 11.79], [2.137, 8.46, 11.834], [4.812, 7.833, 11.904], [2.032, 4.176, 11.995], [7.419, 0.535, 12.012], [4.778, 4.491, 12.012], [7.448, 3.818, 12.028], [6.481, 5.973, 12.223], [7.422, 8.21, 12.219], [5.761, 2.347, 12.271], [3.137, 6.282, 12.258], [1.103, 1.994, 12.27], [0.458, 10.318, 12.309], [3.75, 9.998, 12.32], [4.68, 0.18, 12.311], [3.419, 2.251, 12.363], [0.768, 6.23, 12.364], [6.099, 10.268, 12.421], [2.061, 10.064, 13.952], [1.064, 7.927, 13.983], [4.771, 6.094, 13.967], [3.063, 0.527, 13.954], [3.724, 3.941, 14.022], [7.426, 2.046, 14.006], [0.422, 4.547, 13.982], [5.764, 8.524, 13.998], [6.374, 11.974, 14.086], [3.501, 8.137, 14.06], [0.848, 0.108, 14.058], [6.191, 4.128, 14.141], [2.266, 5.814, 14.317], [4.904, 1.84, 14.337], [7.183, 6.662, 14.308], [1.822, 2.692, 14.311], [7.582, 9.847, 14.343], [4.493, 10.663, 14.353], [3.738, 9.439, 16.096], [6.417, 5.439, 16.092], [1.071, 1.426, 16.078], [2.63, 11.529, 15.965], [5.314, 7.504, 15.993], [8.0, 3.489, 15.989], [2.096, 7.896, 16.058], [4.77, 3.878, 16.095], [7.478, -0.137, 16.085], [0.907, 10.096, 16.097], [3.579, 6.095, 16.098], [6.249, 2.091, 16.109], [7.668, 8.153, 16.207], [2.322, 4.148, 16.22], [5.002, 0.139, 16.219], [0.644, 5.907, 16.174], [3.31, 1.896, 16.189], [5.992, 9.928, 16.203], [0.951, 7.696, 18.015], [3.619, 3.679, 18.042], [6.304, 11.707, 18.03], [6.031, 8.451, 18.007], [0.674, 4.44, 18.008], [3.348, 0.427, 18.005], [7.143, 6.401, 18.082], [1.78, 2.391, 18.09], [4.457, 10.429, 18.084], [2.167, 9.677, 17.962], [4.841, 5.659, 17.969], [7.515, 1.644, 17.973], [7.734, 9.904, 18.057], [2.375, 5.89, 18.062], [5.051, 1.876, 18.073], [1.146, -0.124, 17.977], [3.816, 7.901, 17.966], [6.494, 3.887, 17.975], [3.885, 9.273, 19.948], [6.564, 5.255, 19.958], [1.215, 1.252, 19.976], [2.782, 11.321, 19.881], [5.455, 7.3, 19.87], [8.126, 3.292, 19.879], [2.183, 7.816, 19.892], [4.858, 3.801, 19.915], [7.539, -0.207, 19.905], [0.939, 10.035, 19.93], [3.611, 6.013, 19.937], [6.285, 2.003, 19.952], [7.75, 8.048, 19.985], [2.394, 4.025, 20.018], [5.077, 0.023, 20.006], [0.744, 5.803, 19.997], [3.418, 1.79, 20.005], [6.094, 9.82, 19.981], [0.976, 7.614, 21.847], [3.645, 3.633, 21.889], [6.342, 11.645, 21.87], [6.184, 8.255, 21.875], [0.838, 4.252, 21.883], [3.507, 0.238, 21.884], [7.286, 6.185, 21.99], [1.962, 2.166, 22.041], [4.613, 10.213, 21.973], [2.239, 9.551, 21.737], [4.929, 5.555, 21.737], [7.604, 1.531, 21.747], [7.795, 9.84, 21.869], [2.467, 5.818, 21.895], [5.118, 1.823, 21.914], [1.256, -0.235, 21.774], [3.937, 7.802, 21.753], [6.614, 3.785, 21.78]]}, "structure_relaxed_in_r2scan": {"lattice_angstrom": [[8.029, 0.0, 0.0], [0.0, 12.044, 0.0], [2.523, -2.467, 39.375]], "species": ["Ni", "Ni", "Ni", "Ni", "Ni", "Ni", "Ni", "Ni", "Ni", "Si", "Si", "Si", "Ni", "Si", "Si", "Ni", "Si", "Ni", "Ni", "Ni", "Ni", "Si", "Si", "Si", "Si", "Ni", "Ni", "Si", "Si", "Ni", "Ni", "Ni", "Ni", "Ni", "Ni", "Ni", "Ga", "As", "As", "As", "As", "As", "As", "Al", "Al", "Al", "Al", "Al", "Al", "As", "As", "As", "As", "As", "As", "Ga", "Ga", "Ga", "Ga", "Ga", "Ga", "As", "As", "As", "As", "As", "As", "Al", "Al", "Al", "Al", "Al", "Al", "As", "As", "As", "As", "As", "As", "Ga", "Ga", "Ga", "Ga", "Ga", "Ga", "As", "As", "As", "As", "As", "As", "Al", "Al", "Al", "Al", "Al", "Al", "As", "As", "As", "As", "As", "As", "Ga", "Ga", "Ga", "Ga", "Ga", "Ga", "As", "As", "As", "As", "As", "As", "Al", "Al", "Al", "Al", "Al", "Al", "As", "As", "As", "As", "As", "As", "Ga", "Ga", "Ga", "Ga", "Ga", "Ga", "Al", "As", "Ni", "Ni", "Ni", "Ni", "Ni", "Ni", "Ni", "Si", "Ni", "Si", "Si", "Si", "Si", "Si", "Ni", "Ni", "Ni", "Ni", "Ni", "Si", "Ni", "Si", "Si", "Ni", "Si", "Si", "Si", "Ni", "Ni", "Ni", "Ni", "Ni", "Ni", "Ni", "Ni", "Ni", "Si", "Si", "Si", "Ni", "Ni", "Ni", "Ni", "Ni", "Ni", "Si", "Si", "Si", "Ni", "Ni", "Ni", "Ni", "Ni", "Ni", "Si", "Si", "Si", "Si", "Si", "Si", "Ni", "Ni", "Ni", "Ni", "Ni", "Ni", "Ni", "Ni", "Ni", "Ni", "Ni", "Ni", "Si", "Si", "Si", "Ni", "Ni", "Ni", "Ni", "Ni", "Ni", "Si", "Si", "Si", "Ni", "Ni", "Ni", "Ni", "Ni", "Ni", "Si", "Si", "Si", "Si", "Si", "Si", "Ni", "Ni", "Ni", "Ni", "Ni", "Ni", "Ni", "Ni", "Ni", "Ni", "Ni", "Ni"], "cartesian_positions_angstrom": [[5.514, 5.504, -15.758], [0.148, 1.483, -15.784], [7.832, 10.379, -15.798], [2.476, 6.415, -15.761], [2.808, 9.532, -15.743], [5.154, 2.364, -15.76], [3.855, -0.0, -15.484], [6.57, 8.047, -15.476], [1.16, 4.012, -15.463], [6.297, 0.203, -15.459], [1.573, 11.741, -15.35], [3.63, 4.221, -15.409], [2.62, 2.072, -15.396], [4.287, 7.749, -15.302], [6.982, 3.668, -15.303], [5.308, 10.111, -15.381], [0.914, 8.254, -15.37], [7.978, 6.088, -15.215], [6.635, 1.857, -13.837], [3.933, 5.928, -13.805], [1.251, 10.024, -13.824], [6.199, 6.35, -13.779], [1.636, 5.765, -13.753], [0.902, 2.084, -13.752], [6.982, 9.94, -13.748], [5.4, 3.983, -13.648], [2.568, 7.97, -13.642], [4.29, 1.8, -13.718], [3.603, 10.172, -13.684], [2.606, 3.523, -13.385], [2.642, 0.283, -13.348], [5.295, 11.66, -13.364], [5.292, 8.492, -13.294], [0.029, 4.235, -13.075], [7.954, 7.703, -13.084], [8.053, 12.041, -13.036], [3.984, 4.671, -11.801], [1.653, 8.004, -11.494], [6.35, 4.014, -11.365], [6.402, 0.035, -11.398], [1.612, 11.998, -11.343], [6.382, 8.022, -11.303], [1.636, 3.965, -11.228], [1.906, 9.975, -10.008], [1.934, 6.073, -9.96], [6.091, 2.002, -9.966], [6.111, 6.026, -9.925], [6.172, 10.067, -9.967], [1.874, 1.922, -9.887], [4.028, 10.028, -8.68], [4.001, 1.994, -8.625], [4.014, 6.06, -8.595], [0.032, 10.034, -8.423], [0.016, 6.03, -8.432], [7.981, 1.995, -8.401], [4.015, 12.02, -7.179], [4.003, 4.018, -7.168], [4.028, 8.063, -7.148], [-0.004, 4.021, -7.033], [0.0, 12.028, -7.014], [0.006, 8.033, -7.028], [5.984, -0.008, -5.675], [5.984, 4.018, -5.68], [6.003, 8.034, -5.669], [2.046, 0.001, -5.675], [2.032, 4.013, -5.676], [2.043, 8.034, -5.671], [6.022, 10.037, -4.256], [6.022, 2.007, -4.256], [6.022, 6.022, -4.256], [2.007, 10.037, -4.256], [2.007, 2.007, -4.256], [2.007, 6.022, -4.256], [0.0, 10.037, -2.844], [0.0, 2.007, -2.844], [0.0, 6.022, -2.844], [4.015, 10.037, -2.844], [4.015, 2.007, -2.844], [4.015, 6.022, -2.844], [0.0, 0.0, -1.422], [8.029, 4.015, -1.422], [8.029, 8.029, -1.422], [4.015, 12.044, -1.422], [4.015, 4.015, -1.422], [4.015, 8.029, -1.422], [6.022, 0.0, 0.0], [6.022, 4.015, 0.0], [6.022, 8.029, 0.0], [2.007, 0.0, 0.0], [2.007, 4.015, 0.0], [2.007, 8.029, 0.0], [6.022, 10.037, 1.411], [6.022, 2.007, 1.411], [6.022, 6.022, 1.411], [2.007, 10.037, 1.411], [2.007, 2.007, 1.411], [2.007, 6.022, 1.411], [0.0, 10.037, 2.822], [0.0, 2.007, 2.822], [0.0, 6.022, 2.822], [4.015, 10.037, 2.822], [4.015, 2.007, 2.822], [4.015, 6.022, 2.822], [0.0, 0.0, 4.245], [8.029, 4.015, 4.245], [8.029, 8.029, 4.245], [4.015, 12.044, 4.245], [4.015, 4.015, 4.245], [4.015, 8.029, 4.245], [6.029, 0.05, 5.702], [6.03, 4.024, 5.72], [6.02, 8.024, 5.708], [2.001, -0.027, 5.66], [2.01, 4.012, 5.61], [2.008, 7.978, 5.626], [2.03, 2.026, 7.008], [1.985, 9.96, 7.012], [2.026, 5.984, 7.044], [6.008, 10.07, 7.082], [6.014, 6.027, 7.18], [6.055, 2.037, 7.2], [0.138, 2.094, 8.515], [3.94, 10.08, 8.474], [3.945, 2.06, 8.519], [3.946, 5.957, 8.55], [0.087, 6.034, 8.538], [8.052, 9.974, 8.54], [0.593, 0.063, 9.869], [3.541, 8.024, 9.858], [3.518, 0.111, 9.982], [0.54, 4.099, 10.012], [3.555, 3.952, 10.08], [0.641, 7.879, 10.094], [6.135, 9.092, 10.344], [6.022, 11.677, 10.427], [2.033, 11.873, 11.817], [2.123, 8.523, 11.828], [4.795, 7.822, 11.918], [2.024, 4.179, 11.989], [7.408, 0.585, 12.006], [4.801, 4.481, 12.014], [7.415, 3.83, 12.012], [6.469, 5.985, 12.264], [7.425, 8.21, 12.218], [5.748, 2.34, 12.282], [3.108, 6.311, 12.302], [1.114, 1.994, 12.339], [0.432, 10.354, 12.349], [3.766, 9.989, 12.381], [4.677, 0.179, 12.312], [3.418, 2.256, 12.402], [0.767, 6.234, 12.387], [6.113, 10.276, 12.419], [2.051, 10.07, 13.959], [1.085, 7.926, 13.989], [4.76, 6.094, 13.956], [3.066, 0.504, 13.946], [3.754, 3.947, 14.024], [7.424, 2.075, 14.007], [0.406, 4.517, 13.958], [5.759, 8.507, 13.979], [6.396, 11.981, 14.08], [3.496, 8.14, 14.095], [0.844, 0.124, 14.086], [6.191, 4.141, 14.181], [2.241, 5.771, 14.339], [4.897, 1.821, 14.353], [7.207, 6.678, 14.328], [1.854, 2.734, 14.35], [7.562, 9.833, 14.369], [4.511, 10.68, 14.389], [3.694, 9.446, 16.099], [6.375, 5.459, 16.095], [1.03, 1.438, 16.074], [2.648, 11.539, 15.985], [5.326, 7.523, 16.003], [8.02, 3.504, 16.008], [2.081, 7.882, 16.102], [4.751, 3.877, 16.128], [7.47, -0.156, 16.109], [0.91, 10.13, 16.093], [3.572, 6.142, 16.084], [6.24, 2.149, 16.103], [7.679, 8.19, 16.232], [2.339, 4.191, 16.271], [5.024, 0.182, 16.234], [0.605, 5.901, 16.206], [3.272, 1.893, 16.221], [5.954, 9.918, 16.237], [0.918, 7.673, 18.037], [3.599, 3.646, 18.068], [6.277, 11.677, 18.037], [6.057, 8.465, 18.026], [0.695, 4.466, 18.027], [3.37, 0.445, 18.017], [7.094, 6.426, 18.081], [1.724, 2.425, 18.078], [4.407, 10.458, 18.078], [2.127, 9.651, 17.983], [4.796, 5.636, 17.972], [7.472, 1.613, 17.972], [7.727, 9.945, 18.058], [2.362, 5.946, 18.063], [5.041, 1.915, 18.072], [1.175, -0.09, 17.987], [3.854, 7.938, 17.983], [6.524, 3.923, 17.983], [3.82, 9.307, 19.952], [6.499, 5.279, 19.958], [1.15, 1.285, 19.969], [2.786, 11.34, 19.89], [5.464, 7.315, 19.891], [8.129, 3.31, 19.896], [2.158, 7.816, 19.908], [4.829, 3.802, 19.936], [7.502, -0.193, 19.908], [0.912, 10.119, 19.938], [3.594, 6.082, 19.932], [6.268, 2.074, 19.946], [7.752, 8.125, 19.998], [2.39, 4.102, 20.021], [5.073, 0.1, 20.011], [0.667, 5.82, 20.002], [3.341, 1.808, 19.996], [6.021, 9.833, 19.977], [0.936, 7.61, 21.872], [3.604, 3.632, 21.915], [6.304, 11.64, 21.884], [6.173, 8.296, 21.89], [0.83, 4.29, 21.893], [3.499, 0.283, 21.878], [7.214, 6.221, 21.995], [1.892, 2.209, 22.038], [4.548, 10.248, 21.97], [2.177, 9.56, 21.722], [4.866, 5.566, 21.724], [7.542, 1.542, 21.733], [7.76, 9.888, 21.862], [2.438, 5.873, 21.876], [5.097, 1.875, 21.898], [1.245, -0.184, 21.738], [3.927, 7.854, 21.738], [6.606, 3.836, 21.765]]}}, {"contact_face": "(001)", "contact_strains_percent": [6.2, -2.9], "area_angstrom2": 112.8, "formula": "Al35As62Ga28Ni107Si48", "electron_barrier_eV": 1.04, "hole_barrier_eV": 0.7, "interface_energy_J_per_m2": 1.63, "rough_electron_barriers_at_the_semiconductors_upper_and_lower_faces_from_the_field_in_its_middle_eV": [0.98, 1.09], "k_mesh": [4, 2, 1], "largest_force_eV_per_angstrom": 0.054, "relaxation_settled": true, "thickest_mixed_layer_angstrom": 0.9, "contact_atoms": 155, "contact_atoms_over_3.6_angstrom_from_the_semiconductors": 104, "structure_from_the_learned_potential": {"lattice_angstrom": [[4.015, 8.029, 0.0], [-12.044, 4.015, 0.0], [7.134, 0.85, 39.772]], "species": ["Si", "Si", "Si", "Si", "Si", "Si", "Ni", "Ni", "Ni", "Ni", "Ni", "Ni", "Ni", "Ni", "Ni", "Ni", "Ni", "Ni", "Si", "Si", "Si", "Si", "Si", "Si", "Ni", "Ni", "Ni", "Ni", "Ni", "Ni", "Ni", "Ni", "Ni", "Ni", "Ni", "As", "As", "As", "As", "Al", "Al", "Al", "As", "Al", "Al", "Al", "Al", "As", "As", "As", "As", "As", "As", "As", "Ga", "Ga", "Ga", "Ga", "Ga", "Ga", "Ga", "As", "As", "As", "As", "As", "As", "As", "Al", "Al", "Al", "Al", "Al", "Al", "Al", "As", "As", "As", "As", "As", "As", "As", "Ga", "Ga", "Ga", "Ga", "Ga", "Ga", "Ga", "As", "As", "As", "As", "As", "As", "As", "Al", "Al", "Al", "Al", "Al", "Al", "Al", "As", "As", "As", "As", "As", "As", "As", "Ga", "Ga", "Ga", "Ga", "Ga", "Ga", "Ga", "As", "As", "As", "As", "As", "As", "As", "Al", "Al", "Al", "Al", "Al", "Al", "Al", "As", "As", "As", "As", "As", "As", "As", "Ga", "Ga", "Ga", "Ga", "Ga", "Ga", "Ga", "As", "As", "As", "As", "As", "As", "As", "As", "Al", "Al", "Al", "Al", "Ni", "Al", "Al", "Ni", "Ni", "Ni", "Ni", "Al", "Ni", "Ni", "Ni", "Ni", "Ni", "Ni", "Ni", "Si", "Si", "Si", "Si", "Si", "Si", "Ni", "Ni", "Ni", "Ni", "Ni", "Ni", "Ni", "Ni", "Ni", "Ni", "Ni", "Ni", "Si", "Si", "Si", "Si", "Si", "Si", "Ni", "Ni", "Ni", "Ni", "Ni", "Ni", "Ni", "Ni", "Ni", "Ni", "Ni", "Ni", "Si", "Si", "Si", "Si", "Si", "Si", "Ni", "Ni", "Ni", "Ni", "Ni", "Ni", "Ni", "Ni", "Ni", "Ni", "Ni", "Ni", "Si", "Si", "Si", "Si", "Si", "Si", "Ni", "Ni", "Ni", "Ni", "Ni", "Ni", "Ni", "Ni", "Ni", "Ni", "Ni", "Ni", "Si", "Si", "Si", "Si", "Si", "Si", "Ni", "Ni", "Ni", "Ni", "Ni", "Ni", "Ni", "Ni", "Ni", "Ni", "Ni", "Ni", "Si", "Si", "Si", "Si", "Si", "Si", "Ni", "Ni", "Ni", "Ni", "Ni", "Ni", "Ni", "Ni", "Ni", "Ni", "Ni", "Ni"], "cartesian_positions_angstrom": [[-3.357, 6.61, -14.344], [-9.238, 8.729, -14.379], [-5.878, 10.673, -14.393], [-6.506, 4.558, -14.355], [-0.541, 2.628, -14.334], [0.131, 8.648, -14.266], [1.345, 6.567, -14.204], [-11.194, 4.558, -14.148], [-4.657, 8.544, -14.138], [-1.972, 4.418, -14.051], [-5.231, 2.518, -14.024], [-7.806, 6.457, -14.011], [-1.874, 8.004, -13.278], [-8.416, 4.061, -13.26], [0.87, 4.172, -13.253], [-7.764, 10.159, -13.208], [-5.231, 5.966, -13.052], [-2.385, 2.014, -13.02], [-0.557, 5.965, -13.02], [-3.165, 9.939, -12.95], [3.023, 8.026, -12.916], [-9.765, 6.017, -12.884], [-6.524, 7.931, -12.776], [-3.774, 3.847, -12.542], [-2.762, 5.914, -12.193], [-8.782, 8.028, -12.218], [0.047, 1.982, -12.16], [-5.409, 9.984, -12.149], [-6.073, 3.773, -11.932], [-4.586, 1.573, -11.888], [-4.118, 7.926, -11.862], [2.026, 6.174, -11.897], [-10.52, 4.102, -11.809], [-1.297, 4.019, -11.651], [-7.534, 5.923, -11.505], [1.308, 8.351, -11.142], [1.033, 4.114, -10.958], [-8.331, 3.727, -10.962], [-2.005, 7.913, -10.932], [-7.574, 10.01, -10.865], [-5.281, 5.978, -10.616], [-10.204, 5.831, -10.09], [-5.356, 8.754, -10.127], [-1.846, 2.393, -9.975], [-5.852, 2.318, -9.945], [-1.919, 5.54, -9.886], [1.795, 6.209, -9.581], [-7.988, 6.084, -8.924], [-3.964, 5.88, -8.517], [-3.898, 2.147, -8.485], [-3.845, 9.934, -8.52], [0.019, 2.0, -8.427], [-8.105, 10.13, -8.468], [-0.161, 6.056, -8.272], [-8.073, 4.102, -7.303], [-7.992, 7.97, -7.264], [-3.954, 7.925, -7.096], [-0.029, 8.158, -7.056], [-0.021, 0.064, -7.004], [0.049, 3.985, -6.979], [-4.049, 4.016, -6.98], [-9.997, 4.026, -5.703], [2.104, 3.999, -5.675], [-6.119, 4.02, -5.697], [-6.018, 8.009, -5.739], [1.976, 8.036, -5.634], [-2.003, 4.013, -5.617], [-2.004, 8.039, -5.628], [-6.022, 10.037, -4.256], [-10.037, 6.022, -4.256], [-6.022, 2.007, -4.256], [-6.022, 6.022, -4.256], [2.007, 6.022, -4.256], [-2.007, 2.007, -4.256], [-2.007, 6.022, -4.256], [-4.015, 10.037, -2.844], [-8.029, 6.022, -2.844], [-4.015, 2.007, -2.844], [-4.015, 6.022, -2.844], [-8.029, 10.037, -2.844], [0.0, 2.007, -2.844], [0.0, 6.022, -2.844], [-8.029, 4.015, -1.422], [-8.029, 8.029, -1.422], [-4.015, 4.015, -1.422], [-4.015, 8.029, -1.422], [0.0, 0.0, -1.422], [0.0, 4.015, -1.422], [0.0, 8.029, -1.422], [-10.037, 4.015, 0.0], [2.007, 4.015, 0.0], [-6.022, 4.015, 0.0], [-6.022, 8.029, 0.0], [2.007, 8.029, 0.0], [-2.007, 4.015, 0.0], [-2.007, 8.029, 0.0], [-6.022, 10.037, 1.411], [-10.037, 6.022, 1.411], [-6.022, 2.007, 1.411], [-6.022, 6.022, 1.411], [2.007, 6.022, 1.411], [-2.007, 2.007, 1.411], [-2.007, 6.022, 1.411], [-4.015, 10.037, 2.822], [-8.029, 6.022, 2.822], [-4.015, 2.007, 2.822], [-4.015, 6.022, 2.822], [-8.029, 10.037, 2.822], [0.0, 2.007, 2.822], [0.0, 6.022, 2.822], [-8.029, 4.015, 4.245], [-8.029, 8.029, 4.245], [-4.015, 4.015, 4.245], [-4.015, 8.029, 4.245], [0.0, 0.0, 4.245], [0.0, 4.015, 4.245], [0.0, 8.029, 4.245], [-10.046, 4.032, 5.715], [1.999, 3.999, 5.651], [-6.028, 4.047, 5.709], [-6.017, 8.013, 5.651], [2.033, 7.991, 5.7], [-2.017, 4.005, 5.657], [-1.999, 8.044, 5.646], [-2.06, 6.036, 7.02], [-1.996, 10.034, 7.063], [-6.072, 9.999, 7.057], [-1.934, 1.999, 7.065], [2.035, 5.951, 7.107], [-10.068, 6.071, 7.133], [-6.018, 6.069, 7.142], [-0.073, 5.898, 8.394], [-4.047, 9.955, 8.427], [-3.946, 1.972, 8.427], [-8.056, 6.248, 8.527], [-3.97, 6.085, 8.553], [-8.011, 9.859, 8.564], [-0.012, 2.095, 8.64], [-8.037, 4.076, 9.547], [0.052, 7.915, 9.702], [3.959, 7.947, 9.762], [-3.791, 3.97, 9.836], [-4.056, 8.091, 10.08], [-0.065, 4.149, 10.157], [-8.04, 8.0, 10.468], [-5.971, 4.085, 10.819], [-9.984, 3.851, 11.057], [1.952, 7.448, 11.149], [-1.854, 8.022, 11.298], [1.817, 4.958, 11.692], [-2.127, 4.041, 11.683], [-5.8, 8.014, 11.924], [-8.956, 5.987, 12.196], [-6.365, 2.212, 12.175], [-5.088, 10.51, 12.93], [-2.485, 6.306, 12.924], [-6.06, 5.067, 12.985], [-10.654, 4.703, 13.138], [0.032, 2.694, 13.112], [0.975, 8.59, 13.067], [-1.441, 8.757, 13.726], [-2.276, 2.795, 13.742], [-4.839, 6.864, 13.811], [1.121, 4.767, 13.918], [-7.677, 10.714, 14.006], [-8.206, 4.85, 14.027], [-6.284, 8.806, 14.228], [-9.742, 6.743, 14.343], [-7.041, 2.745, 14.294], [-0.913, 0.734, 14.402], [-3.708, 4.757, 14.327], [-0.303, 6.757, 14.383], [-4.686, 2.745, 14.709], [-1.341, 4.79, 14.9], [-7.414, 6.871, 14.993], [-4.013, 8.808, 14.95], [1.918, 6.781, 15.023], [-10.77, 4.877, 15.349], [-8.696, 8.902, 15.311], [-2.708, 6.925, 15.264], [-5.391, 10.994, 15.308], [-6.055, 4.95, 15.34], [0.645, 8.94, 15.346], [-0.087, 2.951, 15.472], [-2.039, 9.353, 16.11], [-2.766, 3.306, 16.138], [-5.45, 7.368, 16.198], [0.562, 5.296, 16.258], [-8.203, 11.349, 16.361], [-8.765, 5.368, 16.352], [-6.765, 9.467, 16.477], [-10.123, 7.467, 16.535], [-4.113, 5.483, 16.482], [-7.428, 3.472, 16.498], [-1.484, 1.44, 16.567], [-0.803, 7.47, 16.518], [-11.295, 5.51, 17.436], [-5.155, 3.474, 17.167], [1.426, 7.459, 17.284], [-7.852, 7.515, 17.303], [-4.498, 9.532, 17.208], [-1.875, 5.469, 17.205], [-9.911, 3.49, 17.735], [-3.876, 1.466, 17.75], [-9.239, 9.49, 17.766], [-6.523, 5.49, 17.752], [-3.191, 7.504, 17.696], [-0.565, 3.496, 17.822], [-8.764, 5.448, 18.609], [-2.81, 3.456, 18.45], [-8.116, 11.461, 18.629], [-5.443, 7.468, 18.49], [-2.12, 9.486, 18.421], [0.552, 5.451, 18.537], [-7.457, 3.348, 18.792], [-1.469, 1.299, 18.825], [-6.778, 9.363, 18.802], [-4.116, 5.356, 18.777], [-0.786, 7.342, 18.796], [-10.112, 7.343, 18.827], [-10.711, 4.929, 19.756], [-4.762, 2.948, 19.622], [1.94, 6.942, 19.697], [-7.382, 6.959, 19.713], [-4.071, 8.974, 19.633], [-1.441, 4.968, 19.665], [-5.398, 10.867, 19.953], [0.593, 8.843, 19.961], [-8.741, 8.85, 19.978], [-6.062, 4.847, 19.961], [-2.749, 6.866, 19.935], [-0.05, 2.806, 19.955], [-8.291, 4.796, 20.793], [-2.319, 2.781, 20.696], [-7.642, 10.796, 20.781], [-4.959, 6.822, 20.725], [-1.649, 8.817, 20.676], [1.03, 4.784, 20.728], [-6.967, 2.784, 21.165], [-0.961, 0.767, 21.196], [-6.323, 8.798, 21.224], [-3.639, 4.798, 21.171], [-0.306, 6.811, 21.205], [-9.657, 6.797, 21.231], [-10.764, 4.818, 22.035], [-4.735, 2.842, 21.924], [1.926, 6.858, 21.985], [-7.436, 6.857, 22.026], [-4.06, 8.851, 21.946], [-1.389, 4.83, 21.952], [-5.4, 10.952, 22.238], [0.588, 8.965, 22.258], [-8.787, 8.959, 22.278], [-6.065, 4.979, 22.25], [-2.714, 6.971, 22.238], [-0.051, 2.931, 22.232], [-8.818, 5.346, 23.191], [-2.784, 3.337, 23.097], [-8.18, 11.358, 23.147], [-5.456, 7.348, 23.145], [-2.092, 9.378, 23.1], [0.562, 5.358, 23.117], [-7.442, 3.449, 23.324], [-1.458, 1.436, 23.373], [-6.826, 9.462, 23.428], [-4.092, 5.471, 23.36], [-0.775, 7.482, 23.455], [-10.157, 7.466, 23.45], [-11.275, 5.51, 24.19], [-5.207, 3.511, 24.159], [1.475, 7.488, 24.227], [-7.913, 7.475, 24.246], [-4.578, 9.508, 24.156], [-1.862, 5.508, 24.16], [-9.997, 3.466, 24.583], [-3.893, 1.477, 24.674], [-9.226, 9.488, 24.7], [-6.549, 5.506, 24.689], [-3.142, 7.559, 24.662], [-0.521, 3.499, 24.595]]}, "structure_relaxed_in_r2scan": {"lattice_angstrom": [[4.015, 8.029, 0.0], [-12.044, 4.015, 0.0], [7.1, 0.857, 39.771]], "species": ["Si", "Si", "Si", "Si", "Si", "Si", "Ni", "Ni", "Ni", "Ni", "Ni", "Ni", "Ni", "Ni", "Ni", "Ni", "Ni", "Ni", "Si", "Si", "Si", "Si", "Si", "Si", "Ni", "Ni", "Ni", "Ni", "Ni", "Ni", "Ni", "Ni", "Ni", "Ni", "Ni", "As", "As", "As", "As", "Al", "Al", "Al", "As", "Al", "Al", "Al", "Al", "As", "As", "As", "As", "As", "As", "As", "Ga", "Ga", "Ga", "Ga", "Ga", "Ga", "Ga", "As", "As", "As", "As", "As", "As", "As", "Al", "Al", "Al", "Al", "Al", "Al", "Al", "As", "As", "As", "As", "As", "As", "As", "Ga", "Ga", "Ga", "Ga", "Ga", "Ga", "Ga", "As", "As", "As", "As", "As", "As", "As", "Al", "Al", "Al", "Al", "Al", "Al", "Al", "As", "As", "As", "As", "As", "As", "As", "Ga", "Ga", "Ga", "Ga", "Ga", "Ga", "Ga", "As", "As", "As", "As", "As", "As", "As", "Al", "Al", "Al", "Al", "Al", "Al", "Al", "As", "As", "As", "As", "As", "As", "As", "Ga", "Ga", "Ga", "Ga", "Ga", "Ga", "Ga", "As", "As", "As", "As", "As", "As", "As", "As", "Al", "Al", "Al", "Al", "Ni", "Al", "Al", "Ni", "Ni", "Ni", "Ni", "Al", "Ni", "Ni", "Ni", "Ni", "Ni", "Ni", "Ni", "Si", "Si", "Si", "Si", "Si", "Si", "Ni", "Ni", "Ni", "Ni", "Ni", "Ni", "Ni", "Ni", "Ni", "Ni", "Ni", "Ni", "Si", "Si", "Si", "Si", "Si", "Si", "Ni", "Ni", "Ni", "Ni", "Ni", "Ni", "Ni", "Ni", "Ni", "Ni", "Ni", "Ni", "Si", "Si", "Si", "Si", "Si", "Si", "Ni", "Ni", "Ni", "Ni", "Ni", "Ni", "Ni", "Ni", "Ni", "Ni", "Ni", "Ni", "Si", "Si", "Si", "Si", "Si", "Si", "Ni", "Ni", "Ni", "Ni", "Ni", "Ni", "Ni", "Ni", "Ni", "Ni", "Ni", "Ni", "Si", "Si", "Si", "Si", "Si", "Si", "Ni", "Ni", "Ni", "Ni", "Ni", "Ni", "Ni", "Ni", "Ni", "Ni", "Ni", "Ni", "Si", "Si", "Si", "Si", "Si", "Si", "Ni", "Ni", "Ni", "Ni", "Ni", "Ni", "Ni", "Ni", "Ni", "Ni", "Ni", "Ni"], "cartesian_positions_angstrom": [[-3.362, 6.627, -14.346], [-9.265, 8.769, -14.407], [-5.878, 10.695, -14.41], [-6.506, 4.577, -14.371], [-0.54, 2.628, -14.352], [0.116, 8.659, -14.306], [1.356, 6.588, -14.195], [-11.176, 4.556, -14.132], [-4.655, 8.532, -14.131], [-1.941, 4.4, -14.046], [-5.227, 2.523, -14.046], [-7.796, 6.438, -13.999], [-1.873, 7.991, -13.282], [-8.394, 4.061, -13.235], [0.873, 4.148, -13.249], [-7.779, 10.193, -13.23], [-5.23, 5.971, -13.06], [-2.422, 2.0, -13.031], [-0.536, 5.952, -13.001], [-3.136, 9.929, -12.898], [3.004, 8.024, -12.925], [-9.757, 6.013, -12.847], [-6.511, 7.924, -12.768], [-3.791, 3.856, -12.586], [-2.763, 5.894, -12.211], [-8.768, 8.06, -12.279], [0.012, 1.972, -12.2], [-5.417, 9.991, -12.191], [-6.065, 3.787, -11.94], [-4.642, 1.59, -11.888], [-4.111, 7.94, -11.86], [1.967, 6.166, -11.891], [-10.54, 4.1, -11.786], [-1.275, 4.027, -11.643], [-7.535, 5.968, -11.503], [1.279, 8.356, -11.153], [1.046, 4.082, -10.941], [-8.37, 3.761, -10.92], [-2.012, 7.892, -10.918], [-7.593, 9.969, -10.897], [-5.269, 5.976, -10.624], [-10.225, 5.83, -10.053], [-5.347, 8.763, -10.134], [-1.837, 2.377, -9.995], [-5.839, 2.349, -9.945], [-1.914, 5.525, -9.884], [1.79, 6.196, -9.578], [-7.99, 6.078, -8.932], [-3.963, 5.878, -8.521], [-3.882, 2.139, -8.479], [-3.811, 9.937, -8.515], [-0.003, 1.999, -8.405], [-8.104, 10.128, -8.482], [-0.162, 6.05, -8.256], [-8.069, 4.103, -7.307], [-8.003, 7.972, -7.269], [-3.955, 7.927, -7.101], [-0.03, 8.154, -7.048], [-0.025, 0.053, -7.003], [0.048, 3.983, -6.965], [-4.044, 4.012, -6.98], [-9.998, 4.027, -5.705], [2.105, 4.001, -5.671], [-6.114, 4.018, -5.694], [-6.023, 8.012, -5.741], [1.977, 8.031, -5.635], [-2.006, 4.014, -5.613], [-2.01, 8.038, -5.626], [-6.022, 10.037, -4.256], [-10.037, 6.022, -4.256], [-6.022, 2.007, -4.256], [-6.022, 6.022, -4.256], [2.007, 6.022, -4.256], [-2.007, 2.007, -4.256], [-2.007, 6.022, -4.256], [-4.015, 10.037, -2.844], [-8.029, 6.022, -2.844], [-4.015, 2.007, -2.844], [-4.015, 6.022, -2.844], [-8.029, 10.037, -2.844], [0.0, 2.007, -2.844], [0.0, 6.022, -2.844], [-8.029, 4.015, -1.422], [-8.029, 8.029, -1.422], [-4.015, 4.015, -1.422], [-4.015, 8.029, -1.422], [0.0, 0.0, -1.422], [0.0, 4.015, -1.422], [0.0, 8.029, -1.422], [-10.037, 4.015, 0.0], [2.007, 4.015, 0.0], [-6.022, 4.015, 0.0], [-6.022, 8.029, 0.0], [2.007, 8.029, 0.0], [-2.007, 4.015, 0.0], [-2.007, 8.029, 0.0], [-6.022, 10.037, 1.411], [-10.037, 6.022, 1.411], [-6.022, 2.007, 1.411], [-6.022, 6.022, 1.411], [2.007, 6.022, 1.411], [-2.007, 2.007, 1.411], [-2.007, 6.022, 1.411], [-4.015, 10.037, 2.822], [-8.029, 6.022, 2.822], [-4.015, 2.007, 2.822], [-4.015, 6.022, 2.822], [-8.029, 10.037, 2.822], [0.0, 2.007, 2.822], [0.0, 6.022, 2.822], [-8.029, 4.015, 4.245], [-8.029, 8.029, 4.245], [-4.015, 4.015, 4.245], [-4.015, 8.029, 4.245], [0.0, 0.0, 4.245], [0.0, 4.015, 4.245], [0.0, 8.029, 4.245], [-10.041, 4.039, 5.703], [1.998, 4.001, 5.646], [-6.029, 4.052, 5.701], [-6.018, 8.02, 5.648], [2.028, 8.0, 5.686], [-2.019, 4.006, 5.648], [-2.003, 8.052, 5.637], [-2.071, 6.042, 7.01], [-1.996, 10.041, 7.064], [-6.065, 10.012, 7.057], [-1.939, 2.003, 7.065], [2.023, 5.965, 7.097], [-10.056, 6.071, 7.133], [-6.022, 6.073, 7.143], [-0.084, 5.915, 8.373], [-4.043, 9.975, 8.434], [-3.953, 1.98, 8.422], [-8.052, 6.265, 8.546], [-3.975, 6.09, 8.547], [-8.02, 9.88, 8.543], [-0.004, 2.1, 8.619], [-8.035, 4.09, 9.58], [0.021, 7.926, 9.692], [3.949, 7.961, 9.76], [-3.768, 3.973, 9.836], [-4.066, 8.1, 10.081], [-0.054, 4.16, 10.122], [-8.052, 8.065, 10.463], [-5.95, 4.11, 10.825], [-10.007, 3.855, 11.06], [1.928, 7.457, 11.115], [-1.873, 8.03, 11.292], [1.822, 4.978, 11.649], [-2.084, 4.065, 11.665], [-5.812, 8.05, 11.928], [-8.982, 6.002, 12.196], [-6.342, 2.224, 12.168], [-5.101, 10.523, 12.94], [-2.445, 6.291, 12.93], [-6.066, 5.111, 12.986], [-10.68, 4.708, 13.127], [0.016, 2.669, 13.115], [1.007, 8.561, 13.087], [-1.448, 8.774, 13.724], [-2.3, 2.803, 13.722], [-4.809, 6.903, 13.79], [1.073, 4.777, 13.878], [-7.702, 10.727, 14.012], [-8.227, 4.854, 14.012], [-6.3, 8.816, 14.256], [-9.759, 6.759, 14.373], [-7.045, 2.751, 14.289], [-0.931, 0.743, 14.447], [-3.728, 4.786, 14.36], [-0.328, 6.773, 14.412], [-4.694, 2.77, 14.719], [-1.338, 4.775, 14.893], [-7.423, 6.872, 14.977], [-3.995, 8.805, 14.94], [1.906, 6.77, 15.015], [-10.744, 4.848, 15.33], [-8.72, 8.913, 15.32], [-2.722, 6.932, 15.278], [-5.384, 10.977, 15.32], [-6.081, 4.966, 15.346], [0.625, 8.963, 15.352], [-0.084, 2.935, 15.475], [-2.022, 9.361, 16.095], [-2.744, 3.313, 16.123], [-5.437, 7.369, 16.178], [0.575, 5.28, 16.239], [-8.219, 11.346, 16.372], [-8.747, 5.35, 16.339], [-6.783, 9.491, 16.499], [-10.132, 7.473, 16.561], [-4.12, 5.497, 16.505], [-7.42, 3.475, 16.508], [-1.506, 1.46, 16.594], [-0.816, 7.484, 16.539], [-11.27, 5.498, 17.402], [-5.13, 3.468, 17.132], [1.424, 7.441, 17.252], [-7.821, 7.503, 17.261], [-4.475, 9.508, 17.172], [-1.85, 5.458, 17.177], [-9.886, 3.471, 17.771], [-3.863, 1.454, 17.786], [-9.224, 9.469, 17.795], [-6.507, 5.476, 17.789], [-3.166, 7.488, 17.741], [-0.558, 3.47, 17.866], [-8.778, 5.462, 18.583], [-2.828, 3.476, 18.42], [-8.116, 11.452, 18.623], [-5.45, 7.478, 18.461], [-2.134, 9.508, 18.393], [0.522, 5.462, 18.502], [-7.443, 3.345, 18.794], [-1.444, 1.265, 18.828], [-6.77, 9.348, 18.814], [-4.095, 5.349, 18.793], [-0.767, 7.333, 18.815], [-10.106, 7.336, 18.833], [-10.712, 4.902, 19.741], [-4.772, 2.942, 19.617], [1.928, 6.915, 19.683], [-7.392, 6.954, 19.706], [-4.074, 8.962, 19.623], [-1.459, 4.958, 19.664], [-5.378, 10.83, 19.973], [0.618, 8.806, 19.984], [-8.732, 8.821, 20.0], [-6.042, 4.82, 19.976], [-2.729, 6.837, 19.962], [-0.027, 2.754, 19.981], [-8.295, 4.799, 20.748], [-2.332, 2.782, 20.644], [-7.656, 10.793, 20.765], [-4.973, 6.825, 20.682], [-1.658, 8.824, 20.637], [1.002, 4.783, 20.687], [-6.982, 2.788, 21.195], [-0.973, 0.768, 21.232], [-6.332, 8.799, 21.256], [-3.649, 4.804, 21.219], [-0.32, 6.819, 21.26], [-9.67, 6.799, 21.248], [-10.755, 4.794, 22.018], [-4.714, 2.808, 21.904], [1.949, 6.82, 21.965], [-7.414, 6.824, 22.01], [-4.048, 8.826, 21.923], [-1.37, 4.799, 21.934], [-5.409, 10.95, 22.248], [0.579, 8.958, 22.275], [-8.786, 8.948, 22.289], [-6.066, 4.965, 22.248], [-2.729, 6.968, 22.254], [-0.058, 2.93, 22.247], [-8.807, 5.345, 23.166], [-2.764, 3.32, 23.093], [-8.176, 11.355, 23.156], [-5.442, 7.351, 23.135], [-2.089, 9.376, 23.089], [0.58, 5.345, 23.115], [-7.459, 3.472, 23.342], [-1.466, 1.445, 23.393], [-6.834, 9.484, 23.446], [-4.113, 5.493, 23.391], [-0.803, 7.499, 23.49], [-10.16, 7.47, 23.45], [-11.262, 5.509, 24.162], [-5.194, 3.506, 24.116], [1.475, 7.48, 24.191], [-7.901, 7.479, 24.215], [-4.543, 9.503, 24.118], [-1.858, 5.488, 24.128], [-10.005, 3.446, 24.615], [-3.924, 1.458, 24.718], [-9.221, 9.478, 24.746], [-6.56, 5.51, 24.688], [-3.127, 7.549, 24.702], [-0.525, 3.483, 24.65]]}}, {"contact_face": "(101)", "contact_strains_percent": [6.7, -4.7], "area_angstrom2": 96.7, "formula": "Al29As54Ga31Ni72Si34", "electron_barrier_eV": 1.01, "hole_barrier_eV": 0.73, "interface_energy_J_per_m2": 1.58, "k_mesh": [4, 4, 1], "largest_force_eV_per_angstrom": 0.074, "relaxation_settled": true, "thickest_mixed_layer_angstrom": 1.3, "contact_atoms": 106, "contact_atoms_over_3.6_angstrom_from_the_semiconductors": 62, "structure_from_the_learned_potential": {"lattice_angstrom": [[4.015, 8.029, 0.0], [-8.029, 8.029, 0.0], [-1.9, 3.64, 38.993]], "species": ["Si", "Si", "Si", "Ni", "Ni", "Ni", "Ni", "Ni", "Ni", "Ni", "Ni", "Ni", "Si", "Si", "Si", "Ni", "Ni", "Ni", "Ni", "Ni", "Ni", "Si", "Si", "Si", "Ni", "Ni", "Ni", "Ni", "Ni", "Si", "Ni", "Ni", "Ni", "Si", "Si", "Ni", "Ga", "Ga", "Ga", "Ga", "Ga", "Ga", "Ga", "As", "As", "As", "As", "As", "As", "Al", "Al", "Al", "Al", "Al", "Al", "As", "As", "As", "As", "As", "As", "Ga", "Ga", "Ga", "Ga", "Ga", "Ga", "As", "As", "As", "As", "As", "As", "Al", "Al", "Al", "Al", "Al", "Al", "As", "As", "As", "As", "As", "As", "Ga", "Ga", "Ga", "Ga", "Ga", "Ga", "As", "As", "As", "As", "As", "As", "Al", "Al", "Al", "Al", "Al", "Al", "As", "As", "As", "As", "As", "As", "Ga", "Ga", "Ga", "Ga", "Ga", "Ga", "As", "As", "As", "As", "As", "As", "Al", "Al", "Al", "Al", "Al", "Al", "As", "As", "As", "As", "As", "As", "Ga", "Ga", "Ga", "Ga", "Ga", "Ga", "As", "As", "As", "As", "As", "As", "Al", "Al", "Al", "Ni", "Al", "Ni", "Si", "Ni", "Ni", "Si", "Ni", "Ni", "Ni", "Si", "Ni", "Ni", "Al", "Si", "Ni", "Ni", "Ni", "Ni", "Si", "Ni", "Ni", "Si", "Si", "Ni", "Ni", "Ni", "Ni", "Ni", "Ni", "Ni", "Ni", "Ni", "Si", "Si", "Si", "Si", "Si", "Si", "Ni", "Ni", "Ni", "Ni", "Ni", "Ni", "Ni", "Ni", "Ni", "Si", "Si", "Si", "Ni", "Ni", "Ni", "Ni", "Ni", "Ni", "Si", "Si", "Si", "Ni", "Ni", "Ni", "Ni", "Ni", "Ni", "Ni", "Ni", "Ni", "Si", "Si", "Si"], "cartesian_positions_angstrom": [[-2.653, 10.966, -17.83], [-0.103, 8.228, -17.713], [2.444, 5.502, -17.418], [-2.968, 8.412, -17.445], [-0.311, 5.812, -17.336], [-5.765, 11.242, -17.074], [0.432, 1.408, -16.966], [-2.298, 4.124, -17.101], [-3.827, 14.976, -16.972], [1.592, 9.668, -16.982], [-5.071, 6.812, -16.773], [-0.912, 12.419, -16.906], [-0.117, 3.592, -16.649], [-5.279, 9.026, -16.624], [-2.859, 6.234, -16.534], [-3.542, 12.594, -16.509], [-0.979, 9.991, -16.604], [1.576, 7.255, -16.31], [-1.22, 7.58, -15.84], [-3.505, 10.304, -15.808], [1.26, 4.94, -15.441], [-2.245, 13.821, -15.15], [3.102, 8.495, -15.186], [0.546, 11.384, -15.2], [-6.711, 8.027, -15.032], [-1.321, 5.147, -15.074], [-3.657, 8.002, -15.045], [-1.368, 2.647, -14.957], [1.086, 2.537, -14.859], [-4.934, 11.805, -14.84], [-4.073, 5.576, -14.653], [0.536, 9.055, -14.772], [-4.442, 14.135, -14.606], [0.283, 6.657, -14.449], [-1.837, 9.326, -14.542], [-1.634, 11.602, -14.624], [-5.118, 9.447, -13.842], [-0.065, 3.946, -13.186], [-3.796, 7.263, -12.823], [-3.898, 15.567, -12.775], [-4.102, 4.421, -12.65], [-4.224, 12.694, -12.632], [0.199, 8.144, -12.556], [-2.15, 12.068, -11.389], [-1.988, 4.02, -11.451], [-5.889, 7.968, -11.399], [1.788, 4.085, -11.37], [-1.921, 7.981, -11.326], [2.216, 8.066, -11.247], [-6.041, 10.058, -10.01], [-2.065, 10.031, -9.969], [-2.002, 14.04, -9.887], [-1.964, 2.082, -9.927], [-1.94, 5.971, -9.925], [1.964, 6.031, -9.88], [-0.016, 10.055, -8.577], [-4.052, 10.041, -8.553], [-3.981, 6.008, -8.537], [-4.022, 14.043, -8.51], [0.029, 2.027, -8.518], [-0.003, 6.032, -8.454], [-4.026, 8.027, -7.115], [0.01, 12.039, -7.104], [-4.002, 12.037, -7.093], [-4.025, 16.066, -7.097], [-0.019, 8.067, -7.092], [0.029, 4.012, -7.065], [-1.994, 12.039, -5.672], [-6.027, 8.028, -5.675], [2.033, 4.012, -5.653], [1.997, 8.038, -5.672], [-2.0, 4.008, -5.668], [-2.025, 8.039, -5.672], [-2.007, 10.037, -4.256], [-6.022, 6.022, -4.256], [-6.022, 10.037, -4.256], [2.007, 6.022, -4.256], [2.007, 10.037, -4.256], [-2.007, 6.022, -4.256], [0.0, 10.037, -2.844], [-4.015, 6.022, -2.844], [-4.015, 10.037, -2.844], [-4.015, 14.051, -2.844], [0.0, 2.007, -2.844], [0.0, 6.022, -2.844], [0.0, 12.044, -1.422], [-4.015, 8.029, -1.422], [-4.015, 12.044, -1.422], [0.0, 0.0, -1.422], [0.0, 4.015, -1.422], [0.0, 8.029, -1.422], [-2.007, 12.044, 0.0], [-6.022, 8.029, 0.0], [2.007, 4.015, 0.0], [2.007, 8.029, 0.0], [-2.007, 4.015, 0.0], [-2.007, 8.029, 0.0], [-2.007, 10.037, 1.411], [-6.022, 6.022, 1.411], [-6.022, 10.037, 1.411], [2.007, 6.022, 1.411], [2.007, 10.037, 1.411], [-2.007, 6.022, 1.411], [0.0, 10.037, 2.822], [-4.015, 6.022, 2.822], [-4.015, 10.037, 2.822], [-4.015, 14.051, 2.822], [0.0, 2.007, 2.822], [0.0, 6.022, 2.822], [0.0, 12.044, 4.245], [-4.015, 8.029, 4.245], [-4.015, 12.044, 4.245], [0.0, 0.0, 4.245], [0.0, 4.015, 4.245], [0.0, 8.029, 4.245], [-2.017, 12.047, 5.652], [-6.021, 8.018, 5.696], [2.026, 4.016, 5.652], [2.008, 8.02, 5.691], [-2.009, 4.004, 5.655], [-2.016, 8.036, 5.698], [-2.057, 5.994, 7.073], [-1.994, 2.014, 7.084], [-5.998, 10.062, 7.072], [2.058, 5.995, 7.088], [-2.054, 10.076, 7.092], [-2.004, 14.014, 7.099], [-0.006, 5.883, 8.392], [-0.023, 10.2, 8.434], [0.047, 1.978, 8.483], [-3.969, 13.964, 8.565], [-4.05, 6.023, 8.56], [-4.051, 10.073, 8.57], [-0.051, 8.024, 9.502], [-7.801, 7.981, 9.907], [-0.064, 3.945, 9.965], [-4.093, 8.046, 9.965], [-4.04, 4.091, 10.097], [-4.042, 12.015, 10.117], [2.003, 8.078, 10.762], [-1.913, 8.124, 11.028], [-6.159, 11.642, 11.439], [-1.988, 4.107, 11.489], [-2.065, 12.221, 11.617], [-5.938, 7.957, 11.724], [1.69, 9.866, 12.382], [-1.243, 9.897, 12.573], [1.61, 7.131, 12.845], [-5.997, 9.959, 13.111], [-1.532, 7.149, 13.193], [-5.947, 5.923, 13.228], [1.599, 4.653, 13.537], [-4.358, 7.821, 13.666], [-1.729, 4.827, 13.717], [-3.911, 10.08, 13.813], [-2.256, 11.556, 13.907], [0.422, 11.227, 14.077], [0.274, 8.746, 14.104], [-3.883, 5.517, 14.111], [-4.876, 14.193, 14.327], [2.907, 8.637, 14.215], [-6.881, 7.884, 14.333], [-1.286, 2.75, 14.549], [0.241, 6.248, 14.522], [-2.216, 8.937, 14.643], [-4.913, 11.783, 14.921], [0.335, 3.977, 15.367], [-3.145, 13.209, 15.43], [-2.431, 6.638, 15.46], [-5.251, 9.358, 15.539], [1.717, 7.577, 15.794], [-0.786, 10.268, 15.745], [-5.062, 6.88, 15.821], [-1.045, 12.479, 15.873], [0.201, 1.57, 16.066], [-2.38, 4.257, 16.069], [1.412, 9.774, 16.147], [-4.089, 15.126, 16.386], [-3.036, 10.736, 16.186], [-0.494, 8.037, 16.375], [1.974, 5.461, 16.445], [-0.619, 5.694, 16.634], [-6.106, 11.071, 16.763], [-3.363, 8.372, 16.594], [-6.342, 8.259, 17.291], [-1.111, 2.866, 17.484], [-3.805, 5.591, 17.389], [-2.373, 13.86, 17.621], [2.711, 8.553, 17.883], [0.115, 11.213, 17.757], [0.547, 4.35, 18.11], [-2.068, 7.008, 18.009], [-4.606, 9.724, 17.968], [-4.328, 12.227, 17.703], [0.718, 6.803, 18.213], [-1.841, 9.478, 18.026], [-5.034, 14.29, 18.42], [0.443, 9.022, 18.34], [-2.122, 11.69, 18.178], [0.755, 1.932, 18.56], [-2.02, 4.615, 18.59], [-4.655, 7.322, 18.593], [-7.367, 7.613, 19.302], [-2.067, 2.265, 19.521], [-4.713, 4.934, 19.464], [-5.688, 11.406, 19.476], [-0.58, 5.828, 19.884], [-3.165, 8.566, 19.741], [1.668, 5.452, 20.19], [-0.86, 8.058, 20.009], [-3.431, 10.783, 19.846], [-3.356, 13.219, 19.827], [1.896, 7.918, 20.117], [-0.627, 10.524, 20.036], [-0.07, 3.619, 20.358], [-2.814, 6.355, 20.3], [-5.513, 9.226, 20.31], [-0.217, 1.276, 20.619], [-2.957, 3.978, 20.666], [-5.676, 6.668, 20.573]]}, "structure_relaxed_in_r2scan": {"lattice_angstrom": [[4.015, 8.029, 0.0], [-8.029, 8.029, 0.0], [-1.911, 3.596, 39.0]], "species": ["Si", "Si", "Si", "Ni", "Ni", "Ni", "Ni", "Ni", "Ni", "Ni", "Ni", "Ni", "Si", "Si", "Si", "Ni", "Ni", "Ni", "Ni", "Ni", "Ni", "Si", "Si", "Si", "Ni", "Ni", "Ni", "Ni", "Ni", "Si", "Ni", "Ni", "Ni", "Si", "Si", "Ni", "Ga", "Ga", "Ga", "Ga", "Ga", "Ga", "Ga", "As", "As", "As", "As", "As", "As", "Al", "Al", "Al", "Al", "Al", "Al", "As", "As", "As", "As", "As", "As", "Ga", "Ga", "Ga", "Ga", "Ga", "Ga", "As", "As", "As", "As", "As", "As", "Al", "Al", "Al", "Al", "Al", "Al", "As", "As", "As", "As", "As", "As", "Ga", "Ga", "Ga", "Ga", "Ga", "Ga", "As", "As", "As", "As", "As", "As", "Al", "Al", "Al", "Al", "Al", "Al", "As", "As", "As", "As", "As", "As", "Ga", "Ga", "Ga", "Ga", "Ga", "Ga", "As", "As", "As", "As", "As", "As", "Al", "Al", "Al", "Al", "Al", "Al", "As", "As", "As", "As", "As", "As", "Ga", "Ga", "Ga", "Ga", "Ga", "Ga", "As", "As", "As", "As", "As", "As", "Al", "Al", "Al", "Ni", "Al", "Ni", "Si", "Ni", "Ni", "Si", "Ni", "Ni", "Ni", "Si", "Ni", "Ni", "Al", "Si", "Ni", "Ni", "Ni", "Ni", "Si", "Ni", "Ni", "Si", "Si", "Ni", "Ni", "Ni", "Ni", "Ni", "Ni", "Ni", "Ni", "Ni", "Si", "Si", "Si", "Si", "Si", "Si", "Ni", "Ni", "Ni", "Ni", "Ni", "Ni", "Ni", "Ni", "Ni", "Si", "Si", "Si", "Ni", "Ni", "Ni", "Ni", "Ni", "Ni", "Si", "Si", "Si", "Ni", "Ni", "Ni", "Ni", "Ni", "Ni", "Ni", "Ni", "Ni", "Si", "Si", "Si"], "cartesian_positions_angstrom": [[-2.678, 10.957, -17.819], [-0.121, 8.223, -17.726], [2.433, 5.49, -17.379], [-3.011, 8.393, -17.461], [-0.33, 5.782, -17.37], [-5.752, 11.228, -17.079], [0.479, 1.416, -16.961], [-2.284, 4.127, -17.097], [-3.849, 14.974, -16.975], [1.568, 9.663, -16.984], [-5.063, 6.812, -16.758], [-0.916, 12.406, -16.935], [-0.11, 3.581, -16.604], [-5.233, 9.026, -16.616], [-2.852, 6.231, -16.53], [-3.524, 12.605, -16.514], [-0.984, 9.99, -16.616], [1.532, 7.265, -16.304], [-1.193, 7.567, -15.859], [-3.451, 10.309, -15.792], [1.265, 4.948, -15.442], [-2.228, 13.808, -15.149], [3.112, 8.493, -15.241], [0.581, 11.395, -15.226], [-6.695, 8.016, -15.034], [-1.301, 5.137, -15.084], [-3.609, 8.009, -15.025], [-1.364, 2.624, -14.936], [1.101, 2.558, -14.833], [-4.92, 11.804, -14.856], [-4.052, 5.584, -14.642], [0.523, 9.093, -14.73], [-4.429, 14.131, -14.609], [0.29, 6.657, -14.434], [-1.808, 9.299, -14.558], [-1.58, 11.588, -14.624], [-5.11, 9.436, -13.856], [-0.105, 3.951, -13.174], [-3.789, 7.234, -12.815], [-3.895, 15.584, -12.797], [-4.118, 4.403, -12.651], [-4.237, 12.73, -12.616], [0.165, 8.149, -12.536], [-2.166, 12.052, -11.379], [-2.004, 4.008, -11.434], [-5.897, 7.986, -11.401], [1.769, 4.084, -11.371], [-1.938, 7.962, -11.293], [2.209, 8.066, -11.246], [-6.05, 10.061, -10.001], [-2.071, 10.025, -9.955], [-1.996, 14.036, -9.897], [-1.975, 2.069, -9.915], [-1.939, 5.955, -9.903], [1.961, 6.029, -9.879], [-0.023, 10.051, -8.561], [-4.06, 10.039, -8.54], [-3.986, 6.003, -8.522], [-4.021, 14.043, -8.508], [0.021, 2.025, -8.504], [0.003, 6.026, -8.436], [-4.033, 8.025, -7.112], [0.005, 12.034, -7.098], [-4.002, 12.036, -7.094], [-4.028, 16.062, -7.096], [-0.024, 8.064, -7.086], [0.03, 4.007, -7.056], [-1.998, 12.04, -5.671], [-6.032, 8.027, -5.675], [2.033, 4.013, -5.653], [1.994, 8.036, -5.672], [-2.003, 4.009, -5.668], [-2.03, 8.039, -5.672], [-2.007, 10.037, -4.256], [-6.022, 6.022, -4.256], [-6.022, 10.037, -4.256], [2.007, 6.022, -4.256], [2.007, 10.037, -4.256], [-2.007, 6.022, -4.256], [0.0, 10.037, -2.844], [-4.015, 6.022, -2.844], [-4.015, 10.037, -2.844], [-4.015, 14.051, -2.844], [0.0, 2.007, -2.844], [0.0, 6.022, -2.844], [0.0, 12.044, -1.422], [-4.015, 8.029, -1.422], [-4.015, 12.044, -1.422], [0.0, 0.0, -1.422], [0.0, 4.015, -1.422], [0.0, 8.029, -1.422], [-2.007, 12.044, 0.0], [-6.022, 8.029, 0.0], [2.007, 4.015, 0.0], [2.007, 8.029, 0.0], [-2.007, 4.015, 0.0], [-2.007, 8.029, 0.0], [-2.007, 10.037, 1.411], [-6.022, 6.022, 1.411], [-6.022, 10.037, 1.411], [2.007, 6.022, 1.411], [2.007, 10.037, 1.411], [-2.007, 6.022, 1.411], [0.0, 10.037, 2.822], [-4.015, 6.022, 2.822], [-4.015, 10.037, 2.822], [-4.015, 14.051, 2.822], [0.0, 2.007, 2.822], [0.0, 6.022, 2.822], [0.0, 12.044, 4.245], [-4.015, 8.029, 4.245], [-4.015, 12.044, 4.245], [0.0, 0.0, 4.245], [0.0, 4.015, 4.245], [0.0, 8.029, 4.245], [-2.018, 12.044, 5.643], [-6.022, 8.019, 5.689], [2.024, 4.016, 5.642], [2.007, 8.019, 5.682], [-2.008, 4.004, 5.647], [-2.014, 8.038, 5.694], [-2.05, 5.993, 7.073], [-1.988, 2.011, 7.081], [-5.999, 10.064, 7.073], [2.052, 5.994, 7.084], [-2.053, 10.074, 7.096], [-2.004, 14.012, 7.095], [-0.004, 5.874, 8.398], [-0.014, 10.206, 8.431], [0.049, 1.98, 8.489], [-3.975, 13.955, 8.551], [-4.044, 6.023, 8.549], [-4.054, 10.073, 8.569], [-0.043, 8.026, 9.492], [-7.78, 7.969, 9.903], [-0.063, 3.942, 9.982], [-4.091, 8.044, 9.974], [-4.055, 4.09, 10.099], [-4.064, 12.019, 10.126], [2.02, 8.064, 10.738], [-1.897, 8.152, 11.014], [-6.167, 11.639, 11.461], [-2.013, 4.106, 11.496], [-2.08, 12.227, 11.6], [-5.92, 7.903, 11.721], [1.726, 9.85, 12.371], [-1.208, 9.925, 12.546], [1.626, 7.141, 12.829], [-5.982, 9.895, 13.055], [-1.497, 7.167, 13.171], [-5.933, 5.905, 13.212], [1.577, 4.658, 13.553], [-4.396, 7.826, 13.701], [-1.702, 4.857, 13.71], [-3.94, 10.103, 13.827], [-2.274, 11.553, 13.879], [0.442, 11.269, 14.026], [0.282, 8.761, 14.07], [-3.862, 5.548, 14.124], [-4.898, 14.204, 14.331], [2.935, 8.661, 14.203], [-6.865, 7.878, 14.343], [-1.269, 2.782, 14.53], [0.244, 6.287, 14.535], [-2.222, 8.956, 14.606], [-4.929, 11.809, 14.956], [0.339, 4.004, 15.375], [-3.14, 13.232, 15.393], [-2.401, 6.671, 15.439], [-5.255, 9.37, 15.554], [1.723, 7.613, 15.753], [-0.79, 10.301, 15.639], [-5.017, 6.928, 15.902], [-1.033, 12.509, 15.814], [0.183, 1.608, 16.088], [-2.345, 4.292, 16.076], [1.405, 9.81, 16.086], [-4.092, 15.142, 16.365], [-2.997, 10.78, 16.196], [-0.465, 8.11, 16.409], [1.961, 5.509, 16.474], [-0.603, 5.752, 16.614], [-6.119, 11.082, 16.763], [-3.316, 8.425, 16.564], [-6.381, 8.252, 17.304], [-1.185, 2.832, 17.508], [-3.836, 5.552, 17.389], [-2.42, 13.808, 17.594], [2.642, 8.524, 17.849], [0.049, 11.172, 17.705], [0.468, 4.324, 18.065], [-2.102, 6.989, 17.981], [-4.638, 9.704, 17.952], [-4.364, 12.213, 17.724], [0.7, 6.802, 18.232], [-1.861, 9.468, 18.073], [-5.005, 14.305, 18.417], [0.432, 9.021, 18.408], [-2.161, 11.669, 18.257], [0.714, 1.923, 18.562], [-2.078, 4.6, 18.596], [-4.688, 7.298, 18.556], [-7.367, 7.598, 19.325], [-2.045, 2.262, 19.536], [-4.699, 4.912, 19.465], [-5.726, 11.371, 19.458], [-0.591, 5.802, 19.844], [-3.209, 8.533, 19.706], [1.673, 5.436, 20.142], [-0.865, 8.027, 20.032], [-3.468, 10.742, 19.87], [-3.346, 13.204, 19.855], [1.927, 7.926, 20.134], [-0.572, 10.518, 20.078], [-0.027, 3.619, 20.39], [-2.794, 6.356, 20.326], [-5.51, 9.213, 20.322], [-0.198, 1.274, 20.627], [-2.924, 3.99, 20.671], [-5.65, 6.66, 20.554]]}}], "notes_on_the_results": {"notes": ["the search could add or remove atoms at the chemical potentials given, as if from a reservoir, and the interface energy includes what that gained; had the two crystals been their only source, with pure elements left over or the alloy's proportions shifted, the same cells would give 1.84 J/m², or less if those elements reacted in turn", "along (001) this ordered alloy is a stack of pure planes, and the search tried only three of each face's four endings, so which parent compound's layer meets the contact, and a surplus of up to a plane, may come from that limit or from only a slight preference"]}, "run_times": ["structure search with the learned potential PET-MAD, 4 runs (220 to 280 atoms): 784 to 1,686 s each on 16 vCPUs (AMD EPYC, Intel Xeon).", "r²SCAN relaxation in our DFT code, 4 runs (220 to 280 atoms): 163 to 941 s each on 60 vCPUs (AMD EPYC, Intel Xeon).", "r²SCAN single point in our DFT code (277 atoms): 1,544 s on 60 vCPUs (AMD EPYC).", "r²SCAN single point in our DFT code, 3 runs (220 to 280 atoms): 311 to 422 s each on 60 vCPUs (AMD EPYC, Intel Xeon)."]}